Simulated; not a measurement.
{"material": "Cu in Ti at 450 K", "family": "solutes at the grain boundaries of liners, plugs and other chip metals", "design": {"metal": "Ti", "solute": "Cu", "kelvin": 450}, "subject": "A solute's segregation to high-angle grain boundaries of a metal", "method": "The DFT code: r²SCAN with PAW at 420 eV and Gaussian smearing of 0.2 eV, extrapolated to none, with spin where the host is Co, and a starting spin on solutes that may keep one. One solute lies in a crystal of 96 to 128 atoms, or at one of three high-angle boundaries in a periodic bicrystal of 80 to 112. The learned potential PET-OMat (or PET-MAD, for Ti, and for O and F in Co, Mo and W) picks up to four sites at each, and DFT relaxes them. The boundaries' widths, the harmonic vibrations and the thermal expansion come from such a potential. White and Coghlan's isotherm combines the sites. Each energy is corrected, from DFT's stress, for the strain that the cell would release if the grain could swell or the boundary widen. The boundary's stiffness is the potential's.", "check_against_measurements": {"summary": "No usable free energy of one solute was found measured in any of these metals, so the checks are on others. On fourteen pairs in Cu, Ni, Al, Pt and Nb, the change between two solutes was 0.28 eV off, against 0.46 for predicting no change, and on ten in Fe it was 0.55 against 0.35, mostly since P and S were 1.1 and 0.7 eV too strong, with nearly every large change in the right direction. The measured values were about 0.6 of ours, so the error grows with the strength. Four pairs in hcp metals were checked, which is too few for a verdict. Ca and Y in Mg (−0.37 and −0.25 eV) were near the −0.32 and −0.27 that we derived from single boundaries' profiles (Mouhib 2024, whose own value from the peak is about −0.16, and Robson 2016). Co and Cr in Zr were too strong by 1.2 and 0.5 eV, against tracer diffusion's −0.07 and 0 (Corvalán Moya 2007), and the cause is unchecked. In an as-grown Ru film, which needn't be at equilibrium, one impurity that segregates in our calculation wasn't enriched at the boundaries (Wang and co-workers). Nothing checks the deepest site or the added volume, and the clean boundaries' energies, which the reports print, failed a check against hot metals, by threefold in W and Mo.", "properties": {"free energy of segregation to the boundaries": {"bar": "unchecked", "least_change_taken_as_resolved": "0.7 eV"}}, "failed": {"a clean boundary's energy": "an error in a change of 0.60 in the logarithm, against a bar of 0.30 and 0.50 for predicting no change"}}, "limits": "Three ordered boundaries stand for a polycrystal's. The sites fill independently, so solutes neither attract nor repel one another, beyond their own images 5 to 10 Å away. Whether the solute would dissolve or precipitate isn't tested. A site is set aside if the boundary rebuilds around it and stays so without the solute. In the small cell one grain can slide about 1 Å towards a solute. Such sites are kept, and their number is rough. A solute with no preference comes out near −0.05 eV, since the sites that are counted can make several monolayers. The boundaries in Ti, hcp Co and Au include twins or other boundaries of low energy, since some that are more general rebuild in the potential. r²SCAN in the DFT code gives hcp Co a fault of −75 mJ/m², against a measured 27 (Korner 1983), and magnetises Pd, which is held nonmagnetic here. The causes are unchecked. A solute with spin starts from one state in each cell, and no lower one is sought. In test cells of non-magnetic metals, of which only Cu's had a grain boundary, other starts lowered none by more than 0.13 eV, except Co in Au (0.7 eV). At the twist boundaries of Ti and hcp Co, the k-mesh lacks some of the cell's symmetry along its long axis, which the DFT code may warn of. The effect wasn't measured.", "values": [{"property": "volume that one dissolved atom adds", "value": -6.512, "unit": "Å³"}, {"property": "free energy of segregation to the boundaries", "value": -0.357, "unit": "eV"}, {"property": "segregation energy at the deepest site that was calculated", "value": -0.398, "unit": "eV"}], "free_energy_of_segregation_eV_by_kelvin": {"400": -0.36, "500": -0.354, "600": -0.351, "700": -0.352, "800": -0.356, "900": -0.363}, "report": "Ti is hcp here, with a = 2.935 Å, c = 4.637 Å and a bulk modulus of 118 GPa.\nIn the grain, Cu (in place of one Ti, 12 neighbours at 2.82–2.91 Å and the next at 4.14) changes the volume by -6.51 Å³, or -38% of one Ti atom's. The learned potential PET-MAD relaxed that cell, and r²SCAN relaxed it further.\nThe energy to move one Cu from the grain to each site, without vibrations, so that a negative one attracts it. The learned potential PET-MAD picked and first relaxed these sites, and r²SCAN in the DFT code relaxed them further wherever its forces asked for that. A site's number names a place in that clean boundary, and is the same for every solute in this metal. Its count can take in other sites that are nearly alike.\n  Σ13(31-40) tilt, clean 0.84 J/m² at 0 K:\n    -0.40 eV, counted as 2.0 sites/nm² (in place of one Ti, 0.0 Å from site 10, 12 neighbours at 2.65–3.24 Å and the next at 4.01)\n    -0.36 eV, counted as 2.0 sites/nm² (in place of one Ti, 0.6 Å from site 7, 10 neighbours at 2.45–3.11 Å and the next at 3.56)\n    -0.34 eV, counted as 2.0 sites/nm² (in place of one Ti, 0.5 Å from site 8, 10 neighbours at 2.42–3.03 Å and the next at 3.72)\n    -0.01 eV, counted as 2.0 sites/nm² (interstitial, 12 neighbours at 2.46–3.32 Å and the next at 3.84)\n  (10-11) twin, clean 0.12 J/m² at 0 K:\n    -0.39 eV, counted as 6.4 sites/nm² (in place of one Ti, 0.1 Å from site 2, with like sites only 2.94 Å apart, 11 neighbours at 2.57–3.05 Å and the next at 4.00)\n    -0.02 eV, counted as 19.3 sites/nm² (in place of one Ti, 0.0 Å from site 8, with like sites only 2.87 Å apart, 12 neighbours at 2.78–2.95 Å and the next at 4.13)\n    -0.02 eV, counted as 12.9 sites/nm² (in place of one Ti, 0.0 Å from site 7, with like sites only 2.94 Å apart, 12 neighbours at 2.79–2.94 Å and the next at 4.13)\n  Σ7(0001) twist, clean 0.39 J/m² at 0 K:\n    -0.12 eV, counted as 23.0 sites/nm² (in place of one Ti, 0.1 Å from site 2, with like sites only 2.93 Å apart, 12 neighbours at 2.57–3.15 Å and the next at 3.94)\n    -0.03 eV, counted as 11.5 sites/nm² (in place of one Ti, 0.0 Å from site 6, with like sites only 2.92 Å apart, 12 neighbours at 2.69–3.02 Å and the next at 4.12)\n    +0.03 eV, counted as 3.8 sites/nm² (in place of one Ti, 0.7 Å from site 1, with like sites only 2.60 Å apart, 12 neighbours at 2.53–3.32 Å and the next at 3.83), with an unstable mode in the potential\nTo the three boundaries together, at 450 K and a quarter of a monolayer, the free energy of segregation is -0.36 eV. It would be -0.28 without the vibrations and thermal expansion, which are the learned potential's, on the structures that it relaxed.\nThe isotherm gives every solute a lone atom's energy, even on neighbouring sites. If only every second one could fill where like sites are marked as close, and no site but those listed, the free energy would be -0.21 eV.", "cells": [{"cell": "clean grain", "k_mesh": [5, 5, 4], "energy_eV": -240419.26746947475, "stress_GPa": [[-0.0823, -0.0, 0.0], [-0.0, -0.0823, 0.0], [0.0, 0.0, -0.0944]], "total_site_moment_bohr_magnetons": 0.0, "start_made_by": "the ideal lattice", "start_angstrom": {"symbols": ["Ti", "Ti", "Ti", "Ti", "Ti", "Ti", "Ti", "Ti", "Ti", "Ti", "Ti", "Ti", "Ti", "Ti", "Ti", "Ti", "Ti", "Ti", "Ti", "Ti", "Ti", "Ti", "Ti", "Ti", "Ti", "Ti", "Ti", "Ti", "Ti", "Ti", "Ti", "Ti", "Ti", "Ti", "Ti", "Ti", "Ti", "Ti", "Ti", "Ti", "Ti", "Ti", "Ti", "Ti", "Ti", "Ti", "Ti", "Ti", "Ti", "Ti", "Ti", "Ti", "Ti", "Ti", "Ti", "Ti", "Ti", "Ti", "Ti", "Ti", "Ti", "Ti", "Ti", "Ti", "Ti", "Ti", "Ti", "Ti", "Ti", "Ti", "Ti", "Ti", "Ti", "Ti", "Ti", "Ti", "Ti", "Ti", "Ti", "Ti", "Ti", "Ti", "Ti", "Ti", "Ti", "Ti", "Ti", "Ti", "Ti", "Ti", "Ti", "Ti", "Ti", "Ti", "Ti", "Ti"], "cell": [[11.7404, 0.0, 0.0], [-5.8702, 10.167485, 0.0], [0.0, 0.0, 13.9107]], "positions": [[0.0, 0.0, 0.0], [0.0, 1.694581, 2.31845], [0.0, 0.0, 4.6369], [0.0, 1.694581, 6.95535], [0.0, 0.0, 9.2738], [0.0, 1.694581, 11.59225], [-1.46755, 2.541871, 0.0], [-1.46755, 4.236452, 2.31845], [-1.46755, 2.541871, 4.6369], [-1.46755, 4.236452, 6.95535], [-1.46755, 2.541871, 9.2738], [-1.46755, 4.236452, 11.59225], [-2.9351, 5.083742, 0.0], [-2.9351, 6.778323, 2.31845], [-2.9351, 5.083742, 4.6369], [-2.9351, 6.778323, 6.95535], [-2.9351, 5.083742, 9.2738], [-2.9351, 6.778323, 11.59225], [-4.40265, 7.625613, 0.0], [-4.40265, 9.320194, 2.31845], [-4.40265, 7.625613, 4.6369], [-4.40265, 9.320194, 6.95535], [-4.40265, 7.625613, 9.2738], [-4.40265, 9.320194, 11.59225], [2.9351, 0.0, 0.0], [2.9351, 1.694581, 2.31845], [2.9351, 0.0, 4.6369], [2.9351, 1.694581, 6.95535], [2.9351, 0.0, 9.2738], [2.9351, 1.694581, 11.59225], [1.46755, 2.541871, 0.0], [1.46755, 4.236452, 2.31845], [1.46755, 2.541871, 4.6369], [1.46755, 4.236452, 6.95535], [1.46755, 2.541871, 9.2738], [1.46755, 4.236452, 11.59225], [0.0, 5.083742, 0.0], [0.0, 6.778323, 2.31845], [0.0, 5.083742, 4.6369], [0.0, 6.778323, 6.95535], [0.0, 5.083742, 9.2738], [0.0, 6.778323, 11.59225], [-1.46755, 7.625613, 0.0], [-1.46755, 9.320194, 2.31845], [-1.46755, 7.625613, 4.6369], [-1.46755, 9.320194, 6.95535], [-1.46755, 7.625613, 9.2738], [-1.46755, 9.320194, 11.59225], [5.8702, 0.0, 0.0], [5.8702, 1.694581, 2.31845], [5.8702, 0.0, 4.6369], [5.8702, 1.694581, 6.95535], [5.8702, 0.0, 9.2738], [5.8702, 1.694581, 11.59225], [4.40265, 2.541871, 0.0], [4.40265, 4.236452, 2.31845], [4.40265, 2.541871, 4.6369], [4.40265, 4.236452, 6.95535], [4.40265, 2.541871, 9.2738], [4.40265, 4.236452, 11.59225], [2.9351, 5.083742, 0.0], [2.9351, 6.778323, 2.31845], [2.9351, 5.083742, 4.6369], [2.9351, 6.778323, 6.95535], [2.9351, 5.083742, 9.2738], [2.9351, 6.778323, 11.59225], [1.46755, 7.625613, 0.0], [1.46755, 9.320194, 2.31845], [1.46755, 7.625613, 4.6369], [1.46755, 9.320194, 6.95535], [1.46755, 7.625613, 9.2738], [1.46755, 9.320194, 11.59225], [8.8053, 0.0, 0.0], [8.8053, 1.694581, 2.31845], [8.8053, 0.0, 4.6369], [8.8053, 1.694581, 6.95535], [8.8053, 0.0, 9.2738], [8.8053, 1.694581, 11.59225], [7.33775, 2.541871, 0.0], [7.33775, 4.236452, 2.31845], [7.33775, 2.541871, 4.6369], [7.33775, 4.236452, 6.95535], [7.33775, 2.541871, 9.2738], [7.33775, 4.236452, 11.59225], [5.8702, 5.083742, 0.0], [5.8702, 6.778323, 2.31845], [5.8702, 5.083742, 4.6369], [5.8702, 6.778323, 6.95535], [5.8702, 5.083742, 9.2738], [5.8702, 6.778323, 11.59225], [4.40265, 7.625613, 0.0], [4.40265, 9.320194, 2.31845], [4.40265, 7.625613, 4.6369], [4.40265, 9.320194, 6.95535], [4.40265, 7.625613, 9.2738], [4.40265, 9.320194, 11.59225]]}, "relaxed_by_dft_angstrom": {"symbols": ["Ti", "Ti", "Ti", "Ti", "Ti", "Ti", "Ti", "Ti", "Ti", "Ti", "Ti", "Ti", "Ti", "Ti", "Ti", "Ti", "Ti", "Ti", "Ti", "Ti", "Ti", "Ti", "Ti", "Ti", "Ti", "Ti", "Ti", "Ti", "Ti", "Ti", "Ti", "Ti", "Ti", "Ti", "Ti", "Ti", "Ti", "Ti", "Ti", "Ti", "Ti", "Ti", "Ti", "Ti", "Ti", "Ti", "Ti", "Ti", "Ti", "Ti", "Ti", "Ti", "Ti", "Ti", "Ti", "Ti", "Ti", "Ti", "Ti", "Ti", "Ti", "Ti", "Ti", "Ti", "Ti", "Ti", "Ti", "Ti", "Ti", "Ti", "Ti", "Ti", "Ti", "Ti", "Ti", "Ti", "Ti", "Ti", "Ti", "Ti", "Ti", "Ti", "Ti", "Ti", "Ti", "Ti", "Ti", "Ti", "Ti", "Ti", "Ti", "Ti", "Ti", "Ti", "Ti", "Ti"], "cell": [[11.7404, 0.0, 0.0], [-5.8702, 10.167485, 0.0], [0.0, 0.0, 13.9107]], "positions": [[-0.0, -0.0, -0.0], [0.0, 1.694581, 2.31845], [-0.0, -0.0, 4.6369], [0.0, 1.694581, 6.95535], [-0.0, -0.0, 9.2738], [0.0, 1.694581, 11.59225], [-1.46755, 2.541871, -0.0], [-1.46755, 4.236452, 2.31845], [-1.46755, 2.541871, 4.6369], [-1.46755, 4.236452, 6.95535], [-1.46755, 2.541871, 9.2738], [-1.46755, 4.236452, 11.59225], [-2.9351, 5.083742, -0.0], [-2.9351, 6.778323, 2.31845], [-2.9351, 5.083742, 4.6369], [-2.9351, 6.778323, 6.95535], [-2.9351, 5.083742, 9.2738], [-2.9351, 6.778323, 11.59225], [-4.40265, 7.625613, -0.0], [-4.40265, 9.320194, 2.31845], [-4.40265, 7.625613, 4.6369], [-4.40265, 9.320194, 6.95535], [-4.40265, 7.625613, 9.2738], [-4.40265, 9.320194, 11.59225], [2.9351, -0.0, -0.0], [2.9351, 1.694581, 2.31845], [2.9351, -0.0, 4.6369], [2.9351, 1.694581, 6.95535], [2.9351, -0.0, 9.2738], [2.9351, 1.694581, 11.59225], [1.46755, 2.541871, -0.0], [1.46755, 4.236452, 2.31845], [1.46755, 2.541871, 4.6369], [1.46755, 4.236452, 6.95535], [1.46755, 2.541871, 9.2738], [1.46755, 4.236452, 11.59225], [-0.0, 5.083742, -0.0], [-0.0, 6.778323, 2.31845], [-0.0, 5.083742, 4.6369], [-0.0, 6.778323, 6.95535], [-0.0, 5.083742, 9.2738], [-0.0, 6.778323, 11.59225], [-1.46755, 7.625613, -0.0], [-1.46755, 9.320194, 2.31845], [-1.46755, 7.625613, 4.6369], [-1.46755, 9.320194, 6.95535], [-1.46755, 7.625613, 9.2738], [-1.46755, 9.320194, 11.59225], [5.8702, -0.0, -0.0], [5.8702, 1.694581, 2.31845], [5.8702, -0.0, 4.6369], [5.8702, 1.694581, 6.95535], [5.8702, -0.0, 9.2738], [5.8702, 1.694581, 11.59225], [4.40265, 2.541871, -0.0], [4.40265, 4.236452, 2.31845], [4.40265, 2.541871, 4.6369], [4.40265, 4.236452, 6.95535], [4.40265, 2.541871, 9.2738], [4.40265, 4.236452, 11.59225], [2.9351, 5.083742, -0.0], [2.9351, 6.778323, 2.31845], [2.9351, 5.083742, 4.6369], [2.9351, 6.778323, 6.95535], [2.9351, 5.083742, 9.2738], [2.9351, 6.778323, 11.59225], [1.46755, 7.625613, -0.0], [1.46755, 9.320194, 2.31845], [1.46755, 7.625613, 4.6369], [1.46755, 9.320194, 6.95535], [1.46755, 7.625613, 9.2738], [1.46755, 9.320194, 11.59225], [8.8053, -0.0, -0.0], [8.8053, 1.694581, 2.31845], [8.8053, -0.0, 4.6369], [8.8053, 1.694581, 6.95535], [8.8053, -0.0, 9.2738], [8.8053, 1.694581, 11.59225], [7.33775, 2.541871, -0.0], [7.33775, 4.236452, 2.31845], [7.33775, 2.541871, 4.6369], [7.33775, 4.236452, 6.95535], [7.33775, 2.541871, 9.2738], [7.33775, 4.236452, 11.59225], [5.8702, 5.083742, -0.0], [5.8702, 6.778323, 2.31845], [5.8702, 5.083742, 4.6369], [5.8702, 6.778323, 6.95535], [5.8702, 5.083742, 9.2738], [5.8702, 6.778323, 11.59225], [4.40265, 7.625613, -0.0], [4.40265, 9.320194, 2.31845], [4.40265, 7.625613, 4.6369], [4.40265, 9.320194, 6.95535], [4.40265, 7.625613, 9.2738], [4.40265, 9.320194, 11.59225]]}}, {"cell": "grain with one Cu", "site": "in place of one Ti, 12 neighbours at 2.82–2.91 Å and the next at 4.14", "energy_from_the_grain_eV": 0.0, "k_mesh": [5, 5, 4], "energy_eV": -244545.95015712298, "stress_GPa": [[0.3847, 0.0, -0.0], [0.0, 0.3847, -0.0], [-0.0, -0.0, 0.354]], "total_site_moment_bohr_magnetons": 0.0, "start_made_by": "relaxation in the learned potential PET-MAD", "start_angstrom": {"symbols": ["Cu", "Ti", "Ti", "Ti", "Ti", "Ti", "Ti", "Ti", "Ti", "Ti", "Ti", "Ti", "Ti", "Ti", "Ti", "Ti", "Ti", "Ti", "Ti", "Ti", "Ti", "Ti", "Ti", "Ti", "Ti", "Ti", "Ti", "Ti", "Ti", "Ti", "Ti", "Ti", "Ti", "Ti", "Ti", "Ti", "Ti", "Ti", "Ti", "Ti", "Ti", "Ti", "Ti", "Ti", "Ti", "Ti", "Ti", "Ti", "Ti", "Ti", "Ti", "Ti", "Ti", "Ti", "Ti", "Ti", "Ti", "Ti", "Ti", "Ti", "Ti", "Ti", "Ti", "Ti", "Ti", "Ti", "Ti", "Ti", "Ti", "Ti", "Ti", "Ti", "Ti", "Ti", "Ti", "Ti", "Ti", "Ti", "Ti", "Ti", "Ti", "Ti", "Ti", "Ti", "Ti", "Ti", "Ti", "Ti", "Ti", "Ti", "Ti", "Ti", "Ti", "Ti", "Ti", "Ti"], "cell": [[11.7404, 0.0, 0.0], [-5.8702, 10.167485, 0.0], [0.0, 0.0, 13.9107]], "positions": [[0.000944, 0.003896, 0.004883], [0.000944, 1.650423, 2.282363], [0.000944, 0.003896, 4.592221], [0.000944, 1.695994, 6.960233], [0.000944, 0.003896, 9.328246], [0.000944, 1.650423, 11.638103], [-1.487818, 2.482268, 0.004883], [-1.458669, 4.226305, 2.312571], [-1.455537, 2.544287, 4.632657], [-1.46709, 4.238846, 6.960233], [-1.455537, 2.544287, 9.28781], [-1.458669, 4.226305, 11.607896], [-2.931212, 5.089338, 0.004883], [-2.94235, 6.796114, 2.312571], [-2.934769, 5.087285, 4.632861], [-2.935699, 6.782551, 6.960233], [-2.934769, 5.087285, 9.287605], [-2.94235, 6.796114, 11.607896], [-4.467304, 7.642889, 0.004883], [-4.443322, 9.348118, 2.282363], [-4.397453, 7.639836, 4.632657], [-4.403856, 9.325332, 6.960233], [-4.397453, 7.639836, 9.28781], [-4.443322, 9.348118, 11.638103], [2.891658, 0.054016, 0.004883], [2.951407, 1.707347, 2.338219], [2.929228, -0.00495, 4.632657], [2.932246, 1.696284, 6.960233], [2.929228, -0.00495, 9.28781], [2.951407, 1.707347, 11.582247], [1.489706, 2.482268, 0.004883], [1.460557, 4.226305, 2.312571], [1.457425, 2.544287, 4.632657], [1.468978, 4.238846, 6.960233], [1.457425, 2.544287, 9.28781], [1.460557, 4.226305, 11.607896], [0.000944, 5.058002, 0.004883], [0.000944, 6.782219, 2.302896], [0.000944, 5.09336, 4.636218], [0.000944, 6.782219, 6.960233], [0.000944, 5.09336, 9.284248], [0.000944, 6.782219, 11.61757], [-1.492272, 7.644328, 0.004883], [-1.482736, 9.324239, 2.312571], [-1.461651, 7.626649, 4.636218], [-1.467665, 9.325261, 6.960233], [-1.461651, 7.626649, 9.284248], [-1.482736, 9.324239, 11.607896], [5.871144, 0.000497, 0.004883], [5.871144, 1.697606, 2.317362], [5.871144, 0.004604, 4.632861], [5.871144, 1.696252, 6.960233], [5.871144, 0.004604, 9.287605], [5.871144, 1.697606, 11.603104], [4.388533, 2.537072, 0.004883], [4.40284, 4.240784, 2.317362], [4.406232, 2.54729, 4.646913], [4.401667, 4.241461, 6.960233], [4.406232, 2.54729, 9.273553], [4.40284, 4.240784, 11.603104], [2.9331, 5.089338, 0.004883], [2.944238, 6.796114, 2.312571], [2.936657, 5.087285, 4.632861], [2.937587, 6.782551, 6.960233], [2.936657, 5.087285, 9.287605], [2.944238, 6.796114, 11.607896], [1.49416, 7.644328, 0.004883], [1.484624, 9.324239, 2.312571], [1.463539, 7.626649, 4.636218], [1.469553, 9.325261, 6.960233], [1.463539, 7.626649, 9.284248], [1.484624, 9.324239, 11.607896], [8.85063, 0.054016, 0.004883], [8.790881, 1.707347, 2.338219], [8.813061, -0.00495, 4.632657], [8.810042, 1.696284, 6.960233], [8.813061, -0.00495, 9.28781], [8.790881, 1.707347, 11.582247], [7.353755, 2.537072, 0.004883], [7.339448, 4.240784, 2.317362], [7.336056, 2.54729, 4.646913], [7.340621, 4.241461, 6.960233], [7.336056, 2.54729, 9.273553], [7.339448, 4.240784, 11.603104], [5.871144, 5.10503, 0.004883], [5.871144, 6.76448, 2.338219], [5.871144, 5.084592, 4.646913], [5.871144, 6.786605, 6.960233], [5.871144, 5.084592, 9.273553], [5.871144, 6.76448, 11.582247], [4.469192, 7.642889, 0.004883], [4.44521, 9.348118, 2.282363], [4.399341, 7.639836, 4.632657], [4.405744, 9.325332, 6.960233], [4.399341, 7.639836, 9.28781], [4.44521, 9.348118, 11.638103]]}, "relaxed_by_dft_angstrom": {"symbols": ["Cu", "Ti", "Ti", "Ti", "Ti", "Ti", "Ti", "Ti", "Ti", "Ti", "Ti", "Ti", "Ti", "Ti", "Ti", "Ti", "Ti", "Ti", "Ti", "Ti", "Ti", "Ti", "Ti", "Ti", "Ti", "Ti", "Ti", "Ti", "Ti", "Ti", "Ti", "Ti", "Ti", "Ti", "Ti", "Ti", "Ti", "Ti", "Ti", "Ti", "Ti", "Ti", "Ti", "Ti", "Ti", "Ti", "Ti", "Ti", "Ti", "Ti", "Ti", "Ti", "Ti", "Ti", "Ti", "Ti", "Ti", "Ti", "Ti", "Ti", "Ti", "Ti", "Ti", "Ti", "Ti", "Ti", "Ti", "Ti", "Ti", "Ti", "Ti", "Ti", "Ti", "Ti", "Ti", "Ti", "Ti", "Ti", "Ti", "Ti", "Ti", "Ti", "Ti", "Ti", "Ti", "Ti", "Ti", "Ti", "Ti", "Ti", "Ti", "Ti", "Ti", "Ti", "Ti", "Ti"], "cell": [[11.7404, 0.0, 0.0], [-5.8702, 10.167485, 0.0], [0.0, 0.0, 13.9107]], "positions": [[0.000944, 0.003896, 0.004883], [0.000944, 1.665247, 2.283873], [0.000944, 0.003896, 4.58171], [0.000944, 1.690228, 6.960233], [0.000944, 0.003896, 9.338756], [0.000944, 1.665247, 11.636593], [-1.494924, 2.497095, 0.004883], [-1.462761, 4.234032, 2.31377], [-1.452087, 2.541954, 4.635716], [-1.466463, 4.240842, 6.960233], [-1.452087, 2.541954, 9.28475], [-1.462761, 4.234032, 11.606696], [-2.937022, 5.085984, 0.004883], [-2.937704, 6.788707, 2.31377], [-2.937115, 5.08593, 4.633345], [-2.933657, 6.782097, 6.960233], [-2.937115, 5.08593, 9.287121], [-2.937704, 6.788707, 11.606696], [-4.458016, 7.629322, 0.004883], [-4.430484, 9.340706, 2.283873], [-4.397749, 7.64399, 4.635716], [-4.40885, 9.328215, 6.960233], [-4.397749, 7.64399, 9.28475], [-4.430484, 9.340706, 11.636593], [2.908052, 0.052756, 0.004883], [2.957878, 1.711083, 2.351514], [2.925482, -0.006771, 4.635716], [2.93193, 1.696102, 6.960233], [2.925482, -0.006771, 9.28475], [2.957878, 1.711083, 11.568952], [1.496812, 2.497095, 0.004883], [1.464649, 4.234032, 2.31377], [1.453975, 2.541954, 4.635716], [1.468351, 4.240842, 6.960233], [1.453975, 2.541954, 9.28475], [1.464649, 4.234032, 11.606696], [0.000944, 5.057814, 0.004883], [0.000944, 6.782219, 2.297767], [0.000944, 5.096654, 4.636518], [0.000944, 6.782219, 6.960233], [0.000944, 5.096654, 9.283949], [0.000944, 6.782219, 11.6227], [-1.492434, 7.644422, 0.004883], [-1.473999, 9.323919, 2.31377], [-1.458799, 7.625002, 4.636518], [-1.46625, 9.32372, 6.960233], [-1.458799, 7.625002, 9.283949], [-1.473999, 9.323919, 11.606696], [5.871144, 0.007206, 0.004883], [5.871144, 1.705808, 2.324422], [5.871144, 0.007313, 4.633345], [5.871144, 1.693949, 6.960233], [5.871144, 0.007313, 9.287121], [5.871144, 1.705808, 11.596044], [4.406403, 2.547389, 0.004883], [4.409943, 4.236683, 2.324422], [4.405186, 2.546686, 4.64939], [4.399673, 4.242612, 6.960233], [4.405186, 2.546686, 9.271076], [4.409943, 4.236683, 11.596044], [2.93891, 5.085984, 0.004883], [2.939592, 6.788707, 2.31377], [2.939003, 5.08593, 4.633345], [2.935545, 6.782097, 6.960233], [2.939003, 5.08593, 9.287121], [2.939592, 6.788707, 11.606696], [1.494322, 7.644422, 0.004883], [1.475887, 9.323919, 2.31377], [1.460687, 7.625002, 4.636518], [1.468138, 9.32372, 6.960233], [1.460687, 7.625002, 9.283949], [1.475887, 9.323919, 11.606696], [8.834236, 0.052756, 0.004883], [8.78441, 1.711083, 2.351514], [8.816806, -0.006771, 4.635716], [8.810358, 1.696102, 6.960233], [8.816806, -0.006771, 9.28475], [8.78441, 1.711083, 11.568952], [7.335885, 2.547389, 0.004883], [7.332345, 4.236683, 2.324422], [7.337102, 2.546686, 4.64939], [7.342615, 4.242612, 6.960233], [7.337102, 2.546686, 9.271076], [7.332345, 4.236683, 11.596044], [5.871144, 5.084394, 0.004883], [5.871144, 6.757007, 2.351514], [5.871144, 5.085801, 4.64939], [5.871144, 6.78697, 6.960233], [5.871144, 5.085801, 9.271076], [5.871144, 6.757007, 11.568952], [4.459904, 7.629322, 0.004883], [4.432372, 9.340706, 2.283873], [4.399637, 7.64399, 4.635716], [4.410738, 9.328215, 6.960233], [4.399637, 7.64399, 9.28475], [4.432372, 9.340706, 11.636593]]}}, {"cell": "clean Σ13(31-40) tilt boundary", "k_mesh": [4, 3, 2], "energy_eV": -280478.9120762817, "stress_GPa": [[-3.136, -0.0759, -0.1435], [-0.0759, -0.3206, -0.0244], [-0.1435, -0.0244, -0.8672]], "total_site_moment_bohr_magnetons": 0.0, "start_made_by": "relaxation in the learned potential PET-MAD", "start_angstrom": {"symbols": ["Ti", "Ti", "Ti", "Ti", "Ti", "Ti", "Ti", "Ti", "Ti", "Ti", "Ti", "Ti", "Ti", "Ti", "Ti", "Ti", "Ti", "Ti", "Ti", "Ti", "Ti", "Ti", "Ti", "Ti", "Ti", "Ti", "Ti", "Ti", "Ti", "Ti", "Ti", "Ti", "Ti", "Ti", "Ti", "Ti", "Ti", "Ti", "Ti", "Ti", "Ti", "Ti", "Ti", "Ti", "Ti", "Ti", "Ti", "Ti", "Ti", "Ti", "Ti", "Ti", "Ti", "Ti", "Ti", "Ti", "Ti", "Ti", "Ti", "Ti", "Ti", "Ti", "Ti", "Ti", "Ti", "Ti", "Ti", "Ti", "Ti", "Ti", "Ti", "Ti", "Ti", "Ti", "Ti", "Ti", "Ti", "Ti", "Ti", "Ti", "Ti", "Ti", "Ti", "Ti", "Ti", "Ti", "Ti", "Ti", "Ti", "Ti", "Ti", "Ti", "Ti", "Ti", "Ti", "Ti", "Ti", "Ti", "Ti", "Ti", "Ti", "Ti", "Ti", "Ti", "Ti", "Ti", "Ti", "Ti", "Ti", "Ti", "Ti", "Ti"], "cell": [[9.2738, 0.0, 0.0], [0.0, 10.582654, 0.0], [2.086605, -4.938572, 19.524311]], "positions": [[8.28454, 0.054344, 15.128377], [10.50137, 6.194177, 14.885966], [7.538523, 2.852863, 15.818952], [10.363365, -1.494287, 15.483573], [8.005874, 5.680644, 16.382661], [10.213457, 1.228113, 16.4364], [7.984972, -2.030272, 17.153544], [10.044853, 4.093215, 16.814181], [7.900077, 0.761094, 18.014877], [10.309619, -3.689929, 17.655989], [7.80404, 3.67524, 18.53224], [10.24223, -0.876169, 18.376243], [7.956606, -4.107916, 19.294708], [10.191912, 2.090138, 19.084585], [1.199149, 3.616692, 0.462917], [3.434455, 9.814746, 0.252795], [1.148831, 6.582999, 1.17126], [3.587021, 2.03159, 1.015263], [1.081442, 9.396759, 1.891513], [3.490984, 4.945736, 1.532626], [1.346208, 1.613615, 2.733321], [3.40609, 7.737102, 2.393959], [1.177604, 4.478717, 3.111103], [3.385187, 0.026186, 3.164842], [1.027696, 7.201117, 4.06393], [3.852539, 2.853967, 3.72855], [0.889691, -0.487348, 4.661536], [3.106521, 5.652486, 4.419126], [9.22433, 2.667513, 14.161333], [3.19349, -2.632634, 14.402546], [8.777668, 5.357126, 13.477312], [1.925109, 0.89383, 13.749151], [9.54044, -2.452385, 12.815077], [2.073404, 3.833525, 13.125368], [9.078475, 0.382243, 12.218897], [2.203842, 6.518549, 12.106542], [9.113709, 3.333952, 11.418415], [2.378839, -1.214925, 11.834881], [9.151986, 6.068601, 10.530876], [2.144233, 1.670867, 11.042547], [9.231581, -1.655996, 10.125378], [2.240914, 4.457767, 10.149531], [9.150147, 1.249063, 9.397972], [2.15948, 7.362826, 9.422124], [9.246828, 4.035963, 8.504955], [2.239075, -0.361771, 9.016626], [9.012222, 6.921755, 7.712621], [2.277352, 2.372878, 8.129088], [9.187219, -0.811719, 7.44096], [2.312587, 5.324586, 7.328606], [9.317657, 1.873305, 6.422135], [1.850622, 8.159215, 6.732426], [9.465952, 4.813, 5.798351], [2.613393, 0.349703, 6.07019], [8.197571, 8.339464, 5.144956], [2.166732, 3.039317, 5.38617], [3.64764, 0.054344, 15.128377], [5.86447, 6.194177, 14.885966], [2.901623, 2.852863, 15.818952], [5.726465, -1.494287, 15.483573], [3.368974, 5.680644, 16.382661], [5.576557, 1.228113, 16.4364], [3.348072, -2.030272, 17.153544], [5.407953, 4.093215, 16.814181], [3.263177, 0.761094, 18.014877], [5.672719, -3.689929, 17.655989], [3.16714, 3.67524, 18.53224], [5.60533, -0.876169, 18.376243], [3.319706, -4.107916, 19.294708], [5.555012, 2.090138, 19.084585], [5.836049, 3.616692, 0.462917], [8.071355, 9.814746, 0.252795], [5.785731, 6.582999, 1.17126], [8.223921, 2.03159, 1.015263], [5.718342, 9.396759, 1.891513], [8.127884, 4.945736, 1.532626], [5.983108, 1.613615, 2.733321], [8.04299, 7.737102, 2.393959], [5.814504, 4.478717, 3.111103], [8.022087, 0.026186, 3.164842], [5.664596, 7.201117, 4.06393], [8.489439, 2.853967, 3.72855], [5.526591, -0.487348, 4.661536], [7.743421, 5.652486, 4.419126], [4.58743, 2.667513, 14.161333], [7.83039, -2.632634, 14.402546], [4.140768, 5.357126, 13.477312], [6.562009, 0.89383, 13.749151], [4.90354, -2.452385, 12.815077], [6.710304, 3.833525, 13.125368], [4.441575, 0.382243, 12.218897], [6.840742, 6.518549, 12.106542], [4.476809, 3.333952, 11.418415], [7.015739, -1.214925, 11.834881], [4.515086, 6.068601, 10.530876], [6.781133, 1.670867, 11.042547], [4.594681, -1.655996, 10.125378], [6.877814, 4.457767, 10.149531], [4.513247, 1.249063, 9.397972], [6.79638, 7.362826, 9.422124], [4.609928, 4.035963, 8.504955], [6.875975, -0.361771, 9.016626], [4.375322, 6.921755, 7.712621], [6.914252, 2.372878, 8.129088], [4.550319, -0.811719, 7.44096], [6.949487, 5.324586, 7.328606], [4.680757, 1.873305, 6.422135], [6.487522, 8.159215, 6.732426], [4.829052, 4.813, 5.798351], [7.250293, 0.349703, 6.07019], [3.560671, 8.339464, 5.144956], [6.803632, 3.039317, 5.38617]]}, "relaxed_by_dft_angstrom": {"symbols": ["Ti", "Ti", "Ti", "Ti", "Ti", "Ti", "Ti", "Ti", "Ti", "Ti", "Ti", "Ti", "Ti", "Ti", "Ti", "Ti", "Ti", "Ti", "Ti", "Ti", "Ti", "Ti", "Ti", "Ti", "Ti", "Ti", "Ti", "Ti", "Ti", "Ti", "Ti", "Ti", "Ti", "Ti", "Ti", "Ti", "Ti", "Ti", "Ti", "Ti", "Ti", "Ti", "Ti", "Ti", "Ti", "Ti", "Ti", "Ti", "Ti", "Ti", "Ti", "Ti", "Ti", "Ti", "Ti", "Ti", "Ti", "Ti", "Ti", "Ti", "Ti", "Ti", "Ti", "Ti", "Ti", "Ti", "Ti", "Ti", "Ti", "Ti", "Ti", "Ti", "Ti", "Ti", "Ti", "Ti", "Ti", "Ti", "Ti", "Ti", "Ti", "Ti", "Ti", "Ti", "Ti", "Ti", "Ti", "Ti", "Ti", "Ti", "Ti", "Ti", "Ti", "Ti", "Ti", "Ti", "Ti", "Ti", "Ti", "Ti", "Ti", "Ti", "Ti", "Ti", "Ti", "Ti", "Ti", "Ti", "Ti", "Ti", "Ti", "Ti"], "cell": [[9.2738, 0.0, 0.0], [0.0, 10.582654, 0.0], [2.086605, -4.938572, 19.524311]], "positions": [[8.266245, -0.003844, 15.125327], [10.488684, 6.119645, 14.911225], [7.601742, 2.863128, 15.837667], [10.343627, -1.551484, 15.533203], [7.991599, 5.681297, 16.443662], [10.244124, 1.194685, 16.413109], [7.950306, -2.040427, 17.19225], [10.093816, 4.073308, 16.882448], [7.910004, 0.767075, 17.980974], [10.285554, -3.683872, 17.661337], [7.833141, 3.657098, 18.557568], [10.222191, -0.878294, 18.394464], [7.947344, -4.088056, 19.29952], [10.214422, 2.043683, 19.083473], [1.176639, 3.663147, 0.464029], [3.443718, 9.794886, 0.247982], [1.16887, 6.585124, 1.153038], [3.55792, 2.049732, 0.989935], [1.105507, 9.390702, 1.886165], [3.481057, 4.939755, 1.566528], [1.297245, 1.633522, 2.665054], [3.440755, 7.747257, 2.355253], [1.146937, 4.512145, 3.134393], [3.399462, 0.025533, 3.103841], [1.047434, 7.258314, 4.0143], [3.789319, 2.843702, 3.709835], [0.902377, -0.412815, 4.636277], [3.124816, 5.710673, 4.422176], [9.23041, 2.62554, 14.116963], [3.206888, -2.692462, 14.452464], [8.82481, 5.311663, 13.444288], [1.936064, 0.812288, 13.72427], [9.512648, -2.419723, 12.813399], [2.11737, 3.764682, 13.100728], [9.10428, 0.410212, 12.159538], [2.169004, 6.491472, 12.125931], [9.143169, 3.333716, 11.389454], [2.366476, -1.235673, 11.780823], [9.128286, 6.096689, 10.534258], [2.159727, 1.670412, 11.020416], [9.245279, -1.649528, 10.119512], [2.241889, 4.450624, 10.15898], [9.149172, 1.256206, 9.388523], [2.145783, 7.356358, 9.427991], [9.231334, 4.036418, 8.527087], [2.262776, -0.389859, 9.013244], [9.024585, 6.942502, 7.76668], [2.247892, 2.373114, 8.158049], [9.222057, -0.784643, 7.421572], [2.286781, 5.296618, 7.387965], [9.273691, 1.942148, 6.446775], [1.878413, 8.126553, 6.734103], [9.454997, 4.894541, 5.823233], [2.566251, 0.395167, 6.103214], [8.184173, 8.399292, 5.095038], [2.160651, 3.08129, 5.43054], [3.629345, -0.003844, 15.125327], [5.851784, 6.119645, 14.911225], [2.964842, 2.863128, 15.837667], [5.706727, -1.551484, 15.533203], [3.354699, 5.681297, 16.443662], [5.607224, 1.194685, 16.413109], [3.313406, -2.040427, 17.19225], [5.456916, 4.073308, 16.882448], [3.273104, 0.767075, 17.980974], [5.648654, -3.683872, 17.661337], [3.196241, 3.657098, 18.557568], [5.585291, -0.878294, 18.394464], [3.310444, -4.088056, 19.29952], [5.577522, 2.043683, 19.083473], [5.813539, 3.663147, 0.464029], [8.080618, 9.794886, 0.247982], [5.80577, 6.585124, 1.153038], [8.19482, 2.049732, 0.989935], [5.742407, 9.390702, 1.886165], [8.117957, 4.939755, 1.566528], [5.934145, 1.633522, 2.665054], [8.077655, 7.747257, 2.355253], [5.783837, 4.512145, 3.134393], [8.036362, 0.025533, 3.103841], [5.684334, 7.258314, 4.0143], [8.426219, 2.843702, 3.709835], [5.539277, -0.412815, 4.636277], [7.761716, 5.710673, 4.422176], [4.59351, 2.62554, 14.116963], [7.843788, -2.692462, 14.452464], [4.18791, 5.311663, 13.444288], [6.572964, 0.812288, 13.72427], [4.875748, -2.419723, 12.813399], [6.75427, 3.764682, 13.100728], [4.46738, 0.410212, 12.159538], [6.805904, 6.491472, 12.125931], [4.506269, 3.333716, 11.389454], [7.003376, -1.235673, 11.780823], [4.491386, 6.096689, 10.534258], [6.796627, 1.670412, 11.020416], [4.608379, -1.649528, 10.119512], [6.878789, 4.450624, 10.15898], [4.512272, 1.256206, 9.388523], [6.782683, 7.356358, 9.427991], [4.594434, 4.036418, 8.527087], [6.899676, -0.389859, 9.013244], [4.387685, 6.942502, 7.76668], [6.884792, 2.373114, 8.158049], [4.585157, -0.784643, 7.421572], [6.923681, 5.296618, 7.387965], [4.636791, 1.942148, 6.446775], [6.515313, 8.126553, 6.734103], [4.818097, 4.894541, 5.823233], [7.203151, 0.395167, 6.103214], [3.547273, 8.399292, 5.095038], [6.797551, 3.08129, 5.43054]]}}, {"cell": "Σ13(31-40) tilt boundary with one Cu", "site": "in place of one Ti, 0.0 Å from site 10, 12 neighbours at 2.65–3.24 Å and the next at 4.01", "energy_from_the_grain_eV": -0.398, "k_mesh": [4, 3, 2], "energy_eV": -284605.9818513273, "stress_GPa": [[-2.8001, -0.0404, -0.1339], [-0.0404, -0.0866, -0.1148], [-0.1339, -0.1148, -0.1931]], "total_site_moment_bohr_magnetons": 0.0, "start_made_by": "relaxation in the learned potential PET-MAD", "start_angstrom": {"symbols": ["Ti", "Ti", "Ti", "Ti", "Ti", "Ti", "Ti", "Ti", "Ti", "Ti", "Ti", "Ti", "Ti", "Ti", "Ti", "Ti", "Ti", "Ti", "Ti", "Ti", "Ti", "Ti", "Cu", "Ti", "Ti", "Ti", "Ti", "Ti", "Ti", "Ti", "Ti", "Ti", "Ti", "Ti", "Ti", "Ti", "Ti", "Ti", "Ti", "Ti", "Ti", "Ti", "Ti", "Ti", "Ti", "Ti", "Ti", "Ti", "Ti", "Ti", "Ti", "Ti", "Ti", "Ti", "Ti", "Ti", "Ti", "Ti", "Ti", "Ti", "Ti", "Ti", "Ti", "Ti", "Ti", "Ti", "Ti", "Ti", "Ti", "Ti", "Ti", "Ti", "Ti", "Ti", "Ti", "Ti", "Ti", "Ti", "Ti", "Ti", "Ti", "Ti", "Ti", "Ti", "Ti", "Ti", "Ti", "Ti", "Ti", "Ti", "Ti", "Ti", "Ti", "Ti", "Ti", "Ti", "Ti", "Ti", "Ti", "Ti", "Ti", "Ti", "Ti", "Ti", "Ti", "Ti", "Ti", "Ti", "Ti", "Ti", "Ti", "Ti"], "cell": [[9.2738, 0.0, 0.0], [0.0, 10.582654, 0.0], [2.086605, -4.938572, 19.524311]], "positions": [[8.281633, -0.007913, 15.123671], [10.492874, 6.098512, 14.912524], [7.595117, 2.856277, 15.834277], [10.343253, -1.560957, 15.567019], [7.989835, 5.676912, 16.459873], [10.26259, 1.175636, 16.438917], [7.948792, -2.037145, 17.233011], [10.089413, 4.052553, 16.899189], [7.911468, 0.769901, 17.970282], [10.293833, -3.682263, 17.656146], [7.834092, 3.627373, 18.583843], [10.23267, -0.878333, 18.453162], [7.950972, -4.100751, 19.274321], [10.2213, 2.009142, 19.119926], [1.185933, 3.636887, 0.560083], [3.440157, 9.785292, 0.235009], [1.166647, 6.589814, 1.225452], [3.592218, 2.018021, 0.973723], [1.107819, 9.3826, 1.905811], [3.448165, 4.932177, 1.654663], [1.303973, 1.71333, 2.633137], [3.466225, 7.787684, 2.359577], [1.149907, 4.536151, 3.1384], [3.394231, 0.063982, 3.090011], [1.048814, 7.193988, 3.956387], [3.786235, 2.845467, 3.685881], [0.918225, -0.401233, 4.617722], [3.110108, 5.73433, 4.388782], [9.232599, 2.617634, 14.124079], [3.209565, -2.707653, 14.484688], [8.820314, 5.308525, 13.451917], [1.932069, 0.796547, 13.738162], [9.513779, -2.417077, 12.827331], [2.117192, 3.749889, 13.098075], [9.105094, 0.414688, 12.156952], [2.172412, 6.48701, 12.129464], [9.143237, 3.33823, 11.386338], [2.369127, -1.243479, 11.783369], [9.128812, 6.103951, 10.532521], [2.162045, 1.6666, 11.020657], [9.245279, -1.642576, 10.122045], [2.242735, 4.452087, 10.154573], [9.153828, 1.264492, 9.382489], [2.143167, 7.363975, 9.415398], [9.230832, 4.047053, 8.522725], [2.26629, -0.388827, 9.008173], [9.023306, 6.945951, 7.748616], [2.253698, 2.383395, 8.141625], [9.230153, -0.776689, 7.415872], [2.271402, 5.302778, 7.373075], [9.29619, 1.949547, 6.429381], [1.863769, 8.129663, 6.697396], [9.440463, 4.868182, 5.822088], [2.561621, 0.42713, 6.089177], [8.21672, 8.41959, 5.082382], [2.158807, 3.132681, 5.417849], [3.635521, -0.007091, 15.135917], [5.849437, 6.106421, 14.912139], [2.96589, 2.853017, 15.843895], [5.709367, -1.54897, 15.566514], [3.349781, 5.669096, 16.474146], [5.587848, 1.191458, 16.44389], [3.313377, -2.028702, 17.242224], [5.460627, 4.064032, 16.900044], [3.2736, 0.748774, 18.041903], [5.641523, -3.677961, 17.654569], [3.199793, 3.619444, 18.579211], [5.578025, -0.873606, 18.449824], [3.315232, -4.07903, 19.336364], [5.571221, 2.00981, 19.120321], [5.815825, 3.70482, 0.498857], [8.091244, 9.782054, 0.224727], [5.807133, 6.564233, 1.168843], [8.173716, 2.018182, 0.981078], [5.7495, 9.445686, 1.87152], [8.155315, 4.924731, 1.652654], [5.955971, 1.666357, 2.705399], [8.057285, 7.788699, 2.356813], [5.785412, 4.538782, 3.154294], [8.049351, 0.06493, 3.105368], [5.680969, 7.274944, 4.04206], [8.47914, 2.887502, 3.676094], [5.542362, -0.407735, 4.61686], [7.77634, 5.755729, 4.427645], [4.595279, 2.619915, 14.123822], [7.842557, -2.701513, 14.476006], [4.18037, 5.309922, 13.454743], [6.567949, 0.802118, 13.739471], [4.874988, -2.414783, 12.82898], [6.753101, 3.753693, 13.095927], [4.468148, 0.41697, 12.157609], [6.805693, 6.488717, 12.128664], [4.50555, 3.342388, 11.382213], [7.004388, -1.239943, 11.787334], [4.490752, 6.10623, 10.525211], [6.798095, 1.669648, 11.019161], [4.610173, -1.640668, 10.118855], [6.878248, 4.451508, 10.155565], [4.5163, 1.268204, 9.379336], [6.782545, 7.359798, 9.420881], [4.592056, 4.051611, 8.514109], [6.902981, -0.38203, 9.009053], [4.375488, 6.966659, 7.745171], [6.889533, 2.382366, 8.141296], [4.590613, -0.763982, 7.411724], [6.917932, 5.316966, 7.379603], [4.64361, 1.952887, 6.415673], [6.522591, 8.146672, 6.7306], [4.799374, 4.904871, 5.817358], [7.207566, 0.413881, 6.088335], [3.526328, 8.426587, 5.073431], [6.824477, 3.109465, 5.42669]]}, "relaxed_by_dft_angstrom": {"symbols": ["Ti", "Ti", "Ti", "Ti", "Ti", "Ti", "Ti", "Ti", "Ti", "Ti", "Ti", "Ti", "Ti", "Ti", "Ti", "Ti", "Ti", "Ti", "Ti", "Ti", "Ti", "Ti", "Cu", "Ti", "Ti", "Ti", "Ti", "Ti", "Ti", "Ti", "Ti", "Ti", "Ti", "Ti", "Ti", "Ti", "Ti", "Ti", "Ti", "Ti", "Ti", "Ti", "Ti", "Ti", "Ti", "Ti", "Ti", "Ti", "Ti", "Ti", "Ti", "Ti", "Ti", "Ti", "Ti", "Ti", "Ti", "Ti", "Ti", "Ti", "Ti", "Ti", "Ti", "Ti", "Ti", "Ti", "Ti", "Ti", "Ti", "Ti", "Ti", "Ti", "Ti", "Ti", "Ti", "Ti", "Ti", "Ti", "Ti", "Ti", "Ti", "Ti", "Ti", "Ti", "Ti", "Ti", "Ti", "Ti", "Ti", "Ti", "Ti", "Ti", "Ti", "Ti", "Ti", "Ti", "Ti", "Ti", "Ti", "Ti", "Ti", "Ti", "Ti", "Ti", "Ti", "Ti", "Ti", "Ti", "Ti", "Ti", "Ti", "Ti"], "cell": [[9.2738, 0.0, 0.0], [0.0, 10.582654, 0.0], [2.086605, -4.938572, 19.524311]], "positions": [[8.287456, -0.007704, 15.120783], [10.501381, 6.095673, 14.908197], [7.596416, 2.850086, 15.84176], [10.339652, -1.564099, 15.566574], [7.992057, 5.675969, 16.453767], [10.262691, 1.175841, 16.447014], [7.947528, -2.034537, 17.23865], [10.090385, 4.05082, 16.89215], [7.912604, 0.768491, 17.979403], [10.292725, -3.687021, 17.655182], [7.840953, 3.639613, 18.587873], [10.229297, -0.877062, 18.437044], [7.947999, -4.099919, 19.282762], [10.2122, 2.022253, 19.121765], [1.17643, 3.615905, 0.531296], [3.436536, 9.786672, 0.23791], [1.174101, 6.621842, 1.210675], [3.599422, 2.028209, 0.967969], [1.094941, 9.398709, 1.913536], [3.428136, 4.935579, 1.662633], [1.313526, 1.728948, 2.641898], [3.4644, 7.803391, 2.38012], [1.168081, 4.514072, 3.15002], [3.400172, 0.063919, 3.082286], [1.03368, 7.139241, 3.94387], [3.79138, 2.83598, 3.691202], [0.928517, -0.402686, 4.610221], [3.154325, 5.738252, 4.407266], [9.235438, 2.616532, 14.125049], [3.213603, -2.710517, 14.487802], [8.822931, 5.30755, 13.451128], [1.931794, 0.802899, 13.739823], [9.513066, -2.416303, 12.827342], [2.121145, 3.755843, 13.096053], [9.109499, 0.421897, 12.151287], [2.17037, 6.488392, 12.124162], [9.149613, 3.343787, 11.383652], [2.368809, -1.238339, 11.783855], [9.131208, 6.105338, 10.525725], [2.16729, 1.673726, 11.011133], [9.245777, -1.641724, 10.121108], [2.244331, 4.45955, 10.139591], [9.158689, 1.268697, 9.373843], [2.142867, 7.36782, 9.408248], [9.231325, 4.046761, 8.516004], [2.264074, -0.383612, 9.005651], [9.027215, 6.940855, 7.742083], [2.261574, 2.388527, 8.127823], [9.231099, -0.774799, 7.416663], [2.262702, 5.29706, 7.353638], [9.300155, 1.955592, 6.418282], [1.845094, 8.130574, 6.679222], [9.422163, 4.857912, 5.787234], [2.565953, 0.426163, 6.074475], [8.229569, 8.41649, 5.089394], [2.158833, 3.140136, 5.369692], [3.634317, -0.015476, 15.139778], [5.856329, 6.100407, 14.910671], [2.968438, 2.854923, 15.849979], [5.711603, -1.555026, 15.562106], [3.350094, 5.668025, 16.471858], [5.590897, 1.18051, 16.449325], [3.315715, -2.025406, 17.229887], [5.464486, 4.05832, 16.899867], [3.272171, 0.753387, 18.055338], [5.643317, -3.687162, 17.651901], [3.195728, 3.637558, 18.568008], [5.583838, -0.87008, 18.440321], [3.311453, -4.086912, 19.327762], [5.580566, 2.028894, 19.113967], [5.812986, 3.711917, 0.515805], [8.08935, 9.790179, 0.237052], [5.806516, 6.553814, 1.192162], [8.166665, 2.015692, 0.986835], [5.744646, 9.439407, 1.876127], [8.174153, 4.932592, 1.661178], [5.949919, 1.655164, 2.70583], [8.042356, 7.791892, 2.3618], [5.791896, 4.528046, 3.145537], [8.046709, 0.05948, 3.117689], [5.672491, 7.282736, 4.070764], [8.42864, 2.878821, 3.690782], [5.545353, -0.418167, 4.621217], [7.74392, 5.762827, 4.441367], [4.594638, 2.614531, 14.126113], [7.846588, -2.704428, 14.478461], [4.186422, 5.308637, 13.450745], [6.565098, 0.798565, 13.744568], [4.873886, -2.415656, 12.827604], [6.757121, 3.75144, 13.099484], [4.472842, 0.422269, 12.156711], [6.806711, 6.486877, 12.130498], [4.506214, 3.344554, 11.383756], [7.006169, -1.238675, 11.790537], [4.491335, 6.109231, 10.528596], [6.803275, 1.676348, 11.014403], [4.609091, -1.63681, 10.117892], [6.881964, 4.454148, 10.157822], [4.518181, 1.269103, 9.378056], [6.78022, 7.362296, 9.425462], [4.600596, 4.058567, 8.51549], [6.902034, -0.379236, 9.01331], [4.36994, 6.964135, 7.739667], [6.888063, 2.382902, 8.139456], [4.589916, -0.768747, 7.423043], [6.913604, 5.318345, 7.386488], [4.647916, 1.945751, 6.40619], [6.525544, 8.146882, 6.748263], [4.783143, 4.897018, 5.844082], [7.208095, 0.403716, 6.095653], [3.521957, 8.433201, 5.097431], [6.820202, 3.089928, 5.428726]]}}, {"cell": "Σ13(31-40) tilt boundary with one Cu", "site": "in place of one Ti, 0.6 Å from site 7, 10 neighbours at 2.45–3.11 Å and the next at 3.56", "energy_from_the_grain_eV": -0.365, "k_mesh": [4, 3, 2], "energy_eV": -284605.96492503706, "stress_GPa": [[-2.7813, -0.0856, -0.438], [-0.0856, -0.1836, -0.4071], [-0.438, -0.4071, -0.5574]], "total_site_moment_bohr_magnetons": 0.0, "start_made_by": "relaxation in the learned potential PET-MAD", "start_angstrom": {"symbols": ["Ti", "Ti", "Ti", "Ti", "Ti", "Ti", "Ti", "Ti", "Ti", "Ti", "Ti", "Ti", "Ti", "Ti", "Ti", "Ti", "Ti", "Ti", "Ti", "Ti", "Ti", "Ti", "Ti", "Ti", "Ti", "Ti", "Ti", "Ti", "Cu", "Ti", "Ti", "Ti", "Ti", "Ti", "Ti", "Ti", "Ti", "Ti", "Ti", "Ti", "Ti", "Ti", "Ti", "Ti", "Ti", "Ti", "Ti", "Ti", "Ti", "Ti", "Ti", "Ti", "Ti", "Ti", "Ti", "Ti", "Ti", "Ti", "Ti", "Ti", "Ti", "Ti", "Ti", "Ti", "Ti", "Ti", "Ti", "Ti", "Ti", "Ti", "Ti", "Ti", "Ti", "Ti", "Ti", "Ti", "Ti", "Ti", "Ti", "Ti", "Ti", "Ti", "Ti", "Ti", "Ti", "Ti", "Ti", "Ti", "Ti", "Ti", "Ti", "Ti", "Ti", "Ti", "Ti", "Ti", "Ti", "Ti", "Ti", "Ti", "Ti", "Ti", "Ti", "Ti", "Ti", "Ti", "Ti", "Ti", "Ti", "Ti", "Ti", "Ti"], "cell": [[9.2738, 0.0, 0.0], [0.0, 10.582654, 0.0], [2.086605, -4.938572, 19.524311]], "positions": [[8.248955, -0.004093, 15.114757], [10.457269, 6.166815, 14.968707], [7.874773, 3.008838, 15.676436], [10.328601, -1.506641, 15.535936], [8.019893, 5.771895, 16.560482], [10.289714, 1.262951, 16.318666], [7.970044, -1.998881, 17.204605], [10.22852, 4.190308, 17.004325], [7.978184, 0.861502, 17.910102], [10.327594, -3.600478, 17.70828], [7.893572, 3.673334, 18.515617], [10.250795, -0.781854, 18.374356], [7.9837, -4.029224, 19.328633], [10.281476, 2.098419, 19.044445], [1.202198, 3.707983, 0.455906], [3.514259, 9.83899, 0.254347], [1.197659, 6.607869, 1.15628], [3.577497, 2.107051, 0.994657], [1.141011, 9.424231, 1.910279], [3.503956, 4.985753, 1.571031], [1.307961, 1.667955, 2.681522], [3.460969, 7.768119, 2.34819], [1.161208, 4.537143, 3.135388], [3.41602, 0.064636, 3.114521], [1.054401, 7.279966, 4.021675], [3.801881, 2.879416, 3.722966], [0.906819, -0.389551, 4.647042], [3.119273, 5.732017, 4.444588], [8.991874, 2.283586, 13.620917], [3.180287, -2.687512, 14.459188], [8.810746, 5.246264, 13.523199], [1.898047, 0.746453, 13.713688], [9.491058, -2.472882, 12.818789], [1.928199, 3.635394, 13.433535], [9.075011, 0.314096, 12.088887], [2.093279, 6.323423, 12.2072], [9.101, 3.308734, 11.325598], [2.334872, -1.323958, 11.781491], [9.084785, 6.059262, 10.528952], [2.101919, 1.595886, 11.076568], [9.21246, -1.706957, 10.094243], [2.203177, 4.410497, 10.208853], [9.113809, 1.234449, 9.386408], [2.129078, 7.299305, 9.473646], [9.205472, 4.039712, 8.535703], [2.235919, -0.426391, 9.036802], [9.003016, 6.951619, 7.763916], [2.211982, 2.351623, 8.199891], [9.219812, -0.77218, 7.40496], [2.27283, 5.276687, 7.414187], [9.264602, 1.960327, 6.444025], [1.883458, 8.124198, 6.756936], [9.459592, 4.913877, 5.822857], [2.558992, 0.403487, 6.12425], [8.17411, 8.424341, 5.084208], [2.161145, 3.095755, 5.445737], [3.645292, 0.003486, 15.152496], [5.910055, 6.074297, 14.892809], [3.135686, 2.880161, 16.01201], [5.697177, -1.574653, 15.546498], [3.41175, 5.71716, 16.447479], [5.732079, 1.249036, 16.349179], [3.328386, -2.010484, 17.211414], [5.582173, 4.091229, 16.867378], [3.320161, 0.798652, 17.961063], [5.665171, -3.641275, 17.682079], [3.280258, 3.74404, 18.626858], [5.625595, -0.815457, 18.37283], [3.340226, -4.053956, 19.339246], [5.613696, 2.072661, 19.068666], [5.839987, 3.73469, 0.448866], [8.107197, 9.834948, 0.278846], [5.843687, 6.626723, 1.113862], [8.21417, 2.117086, 1.007727], [5.768376, 9.408869, 1.910767], [8.143308, 4.994034, 1.568289], [5.937531, 1.664251, 2.669248], [8.102538, 7.77964, 2.352882], [5.80091, 4.54387, 3.122352], [8.049147, 0.066566, 3.114356], [5.688787, 7.276027, 4.000781], [8.434241, 2.878779, 3.719477], [5.539983, -0.389478, 4.648702], [7.762015, 5.734277, 4.435583], [4.570117, 2.591932, 14.111067], [7.824271, -2.692113, 14.444229], [4.134346, 5.244076, 13.487787], [6.534964, 0.718905, 13.697201], [4.859354, -2.471527, 12.821944], [6.703359, 3.728949, 13.034857], [4.430466, 0.340682, 12.170395], [6.816497, 6.438578, 12.149899], [4.40597, 3.31464, 11.45219], [6.968566, -1.302694, 11.74767], [4.459261, 6.074907, 10.587983], [6.730852, 1.635318, 11.013526], [4.580053, -1.668501, 10.112023], [6.822224, 4.396202, 10.167516], [4.473049, 1.254665, 9.402442], [6.750766, 7.313742, 9.430214], [4.556847, 4.026275, 8.550267], [6.875804, -0.416176, 9.013239], [4.367708, 6.936987, 7.786378], [6.859677, 2.357105, 8.162391], [4.573293, -0.777287, 7.423398], [6.909114, 5.281624, 7.395017], [4.622802, 1.959717, 6.461796], [6.505965, 8.122853, 6.739913], [4.821481, 4.913957, 5.823804], [7.197337, 0.407155, 6.110093], [3.545531, 8.42188, 5.090912], [6.790509, 3.093896, 5.428942]]}, "relaxed_by_dft_angstrom": {"symbols": ["Ti", "Ti", "Ti", "Ti", "Ti", "Ti", "Ti", "Ti", "Ti", "Ti", "Ti", "Ti", "Ti", "Ti", "Ti", "Ti", "Ti", "Ti", "Ti", "Ti", "Ti", "Ti", "Ti", "Ti", "Ti", "Ti", "Ti", "Ti", "Cu", "Ti", "Ti", "Ti", "Ti", "Ti", "Ti", "Ti", "Ti", "Ti", "Ti", "Ti", "Ti", "Ti", "Ti", "Ti", "Ti", "Ti", "Ti", "Ti", "Ti", "Ti", "Ti", "Ti", "Ti", "Ti", "Ti", "Ti", "Ti", "Ti", "Ti", "Ti", "Ti", "Ti", "Ti", "Ti", "Ti", "Ti", "Ti", "Ti", "Ti", "Ti", "Ti", "Ti", "Ti", "Ti", "Ti", "Ti", "Ti", "Ti", "Ti", "Ti", "Ti", "Ti", "Ti", "Ti", "Ti", "Ti", "Ti", "Ti", "Ti", "Ti", "Ti", "Ti", "Ti", "Ti", "Ti", "Ti", "Ti", "Ti", "Ti", "Ti", "Ti", "Ti", "Ti", "Ti", "Ti", "Ti", "Ti", "Ti", "Ti", "Ti", "Ti", "Ti"], "cell": [[9.2738, 0.0, 0.0], [0.0, 10.582654, 0.0], [2.086605, -4.938572, 19.524311]], "positions": [[8.23335, 0.031422, 15.112149], [10.476222, 6.183318, 14.971927], [7.872851, 3.011926, 15.72035], [10.329046, -1.497295, 15.51291], [8.016104, 5.757796, 16.539476], [10.320055, 1.253953, 16.300915], [7.990021, -1.988686, 17.193924], [10.21491, 4.211518, 16.995523], [7.994534, 0.875568, 17.906087], [10.338434, -3.605084, 17.693304], [7.890737, 3.707312, 18.529848], [10.267431, -0.782842, 18.374171], [7.995565, -4.009577, 19.324402], [10.285835, 2.122126, 19.028191], [1.226507, 3.716666, 0.454863], [3.519161, 9.856907, 0.251735], [1.210533, 6.630288, 1.148599], [3.591566, 2.11394, 0.995918], [1.157493, 9.44099, 1.90924], [3.520568, 5.000357, 1.568136], [1.318216, 1.682533, 2.683125], [3.479836, 7.776324, 2.342144], [1.17399, 4.553222, 3.128052], [3.424696, 0.077746, 3.122156], [1.064148, 7.287631, 4.016169], [3.811015, 2.892584, 3.718], [0.908277, -0.385142, 4.65159], [3.104652, 5.737577, 4.465508], [9.009315, 2.278226, 13.6767], [3.194752, -2.689035, 14.460557], [8.754221, 5.226357, 13.59152], [1.934109, 0.737596, 13.698874], [9.461573, -2.501506, 12.802936], [1.919608, 3.626551, 13.401224], [9.045741, 0.295608, 12.126149], [2.091538, 6.323382, 12.20198], [9.093669, 3.322971, 11.339914], [2.322044, -1.33966, 11.772694], [9.076796, 6.034868, 10.543957], [2.081633, 1.570944, 11.088389], [9.197502, -1.709852, 10.089766], [2.196044, 4.40679, 10.203066], [9.103965, 1.221286, 9.386197], [2.124002, 7.294592, 9.477458], [9.195274, 4.027887, 8.533011], [2.217341, -0.439234, 9.029988], [9.003244, 6.935735, 7.762301], [2.21167, 2.341888, 8.192856], [9.202807, -0.778415, 7.410706], [2.269032, 5.26764, 7.424478], [9.265785, 1.95935, 6.445128], [1.890622, 8.116354, 6.763528], [9.472927, 4.916916, 5.813605], [2.55822, 0.403928, 6.120778], [8.175684, 8.426225, 5.082266], [2.166569, 3.100025, 5.451874], [3.601898, -0.00627, 15.169512], [5.936834, 6.080315, 14.869812], [3.084497, 2.894432, 15.98712], [5.700614, -1.577095, 15.538479], [3.428068, 5.709769, 16.434592], [5.730084, 1.251979, 16.344245], [3.342134, -2.002961, 17.203007], [5.560768, 4.07647, 16.846088], [3.338043, 0.810421, 17.965929], [5.673668, -3.63611, 17.68351], [3.28163, 3.758129, 18.613469], [5.64373, -0.814748, 18.368261], [3.346845, -4.041598, 19.338669], [5.626555, 2.083525, 19.067413], [5.857038, 3.741558, 0.451807], [8.108654, 9.848461, 0.292833], [5.865663, 6.640999, 1.11411], [8.22991, 2.134829, 1.005269], [5.772327, 9.425593, 1.916972], [8.164273, 5.006401, 1.556216], [5.950405, 1.676149, 2.665013], [8.124228, 7.793753, 2.350248], [5.82024, 4.558067, 3.115853], [8.058867, 0.076441, 3.116242], [5.699501, 7.278592, 3.989711], [8.441479, 2.888803, 3.720413], [5.543684, -0.377958, 4.651477], [7.752173, 5.738121, 4.448032], [4.544432, 2.564893, 14.107558], [7.835027, -2.669156, 14.443296], [4.109382, 5.226382, 13.498677], [6.505025, 0.697295, 13.703568], [4.835822, -2.487714, 12.811647], [6.702143, 3.696195, 13.078407], [4.417852, 0.32516, 12.169956], [6.794008, 6.401756, 12.153045], [4.398828, 3.298128, 11.45103], [6.953176, -1.329493, 11.745681], [4.450985, 6.061968, 10.577707], [6.723637, 1.630133, 11.02412], [4.560076, -1.683293, 10.100625], [6.811544, 4.390424, 10.163376], [4.453576, 1.237256, 9.414455], [6.757833, 7.305065, 9.44295], [4.551759, 4.014344, 8.548188], [6.857619, -0.42752, 9.020519], [4.369756, 6.930708, 7.785839], [6.853864, 2.33142, 8.165548], [4.56121, -0.770878, 7.421097], [6.896758, 5.265735, 7.402855], [4.621651, 1.962496, 6.45467], [6.508473, 8.115761, 6.745582], [4.833811, 4.92283, 5.807731], [7.198369, 0.404056, 6.106387], [3.551453, 8.42846, 5.082256], [6.795181, 3.095519, 5.435829]]}}, {"cell": "Σ13(31-40) tilt boundary with one Cu", "site": "in place of one Ti, 0.5 Å from site 8, 10 neighbours at 2.42–3.03 Å and the next at 3.72", "energy_from_the_grain_eV": -0.342, "k_mesh": [4, 3, 2], "energy_eV": -284605.94194676314, "stress_GPa": [[-2.8922, -0.0508, -0.3727], [-0.0508, -0.0679, 0.3001], [-0.3727, 0.3001, -0.5468]], "total_site_moment_bohr_magnetons": 0.0, "start_made_by": "relaxation in the learned potential PET-MAD", "start_angstrom": {"symbols": ["Ti", "Ti", "Ti", "Ti", "Ti", "Ti", "Ti", "Ti", "Ti", "Ti", "Ti", "Ti", "Ti", "Ti", "Ti", "Ti", "Ti", "Ti", "Ti", "Ti", "Ti", "Ti", "Ti", "Ti", "Ti", "Ti", "Ti", "Ti", "Ti", "Ti", "Ti", "Ti", "Ti", "Ti", "Ti", "Ti", "Ti", "Ti", "Ti", "Ti", "Ti", "Ti", "Ti", "Ti", "Ti", "Ti", "Ti", "Ti", "Ti", "Ti", "Ti", "Ti", "Ti", "Ti", "Cu", "Ti", "Ti", "Ti", "Ti", "Ti", "Ti", "Ti", "Ti", "Ti", "Ti", "Ti", "Ti", "Ti", "Ti", "Ti", "Ti", "Ti", "Ti", "Ti", "Ti", "Ti", "Ti", "Ti", "Ti", "Ti", "Ti", "Ti", "Ti", "Ti", "Ti", "Ti", "Ti", "Ti", "Ti", "Ti", "Ti", "Ti", "Ti", "Ti", "Ti", "Ti", "Ti", "Ti", "Ti", "Ti", "Ti", "Ti", "Ti", "Ti", "Ti", "Ti", "Ti", "Ti", "Ti", "Ti", "Ti", "Ti"], "cell": [[9.2738, 0.0, 0.0], [0.0, 10.582654, 0.0], [2.086605, -4.938572, 19.524311]], "positions": [[8.276226, -0.010628, 15.129567], [10.497194, 6.100658, 14.910078], [7.603285, 2.862031, 15.841191], [10.345637, -1.567196, 15.532942], [7.993669, 5.691479, 16.442805], [10.246274, 1.183349, 16.416738], [7.943664, -2.024939, 17.202714], [10.089264, 4.06916, 16.887958], [7.891092, 0.788939, 17.986902], [10.27794, -3.681783, 17.656477], [7.814243, 3.680657, 18.557529], [10.211002, -0.866503, 18.402634], [7.933145, -4.06034, 19.304636], [10.191287, 2.048967, 19.094968], [1.161112, 3.721824, 0.511486], [3.413994, 9.80712, 0.254276], [1.128816, 6.629428, 1.226153], [3.540134, 2.062662, 0.991033], [1.074476, 9.458976, 1.932984], [3.461827, 4.960055, 1.606406], [1.286285, 1.702731, 2.682254], [3.353942, 7.757832, 2.424779], [1.092769, 4.647044, 3.198294], [3.387385, 0.087044, 3.123021], [0.915415, 7.336536, 4.315703], [3.790437, 2.886998, 3.714122], [0.890401, -0.358329, 4.639648], [3.102192, 5.763448, 4.458277], [9.230032, 2.607544, 14.122484], [3.219536, -2.701127, 14.46331], [8.828041, 5.294431, 13.442939], [1.940262, 0.790924, 13.725032], [9.518542, -2.439027, 12.798861], [2.122787, 3.735024, 13.114368], [9.115378, 0.377098, 12.157664], [2.188183, 6.466533, 12.139301], [9.155206, 3.293575, 11.39753], [2.376073, -1.255692, 11.776607], [9.139127, 6.069736, 10.529038], [2.173337, 1.639003, 11.016462], [9.286941, -1.685766, 10.073854], [2.261115, 4.425971, 10.192993], [9.168374, 1.198721, 9.375074], [2.189023, 7.280587, 9.462473], [9.255493, 4.007862, 8.572888], [2.295477, -0.401596, 8.998091], [9.102717, 6.89432, 7.744206], [2.251058, 2.359978, 8.169519], [9.262563, -0.818207, 7.336119], [2.314969, 5.280391, 7.380015], [9.26195, 1.909683, 6.45195], [2.057874, 8.146897, 6.889503], [9.418067, 4.810209, 5.870778], [2.585235, 0.396735, 6.124255], [8.027447, 8.698077, 4.701189], [2.148589, 3.071878, 5.427074], [3.633927, -0.010629, 15.141759], [5.856697, 6.103777, 14.91], [2.972211, 2.861118, 15.858356], [5.70907, -1.560938, 15.543063], [3.355387, 5.689039, 16.461926], [5.602037, 1.189431, 16.427461], [3.306799, -2.023714, 17.2197], [5.448702, 4.069213, 16.901967], [3.25903, 0.794185, 18.015452], [5.641229, -3.67966, 17.663072], [3.172494, 3.679048, 18.596571], [5.570538, -0.867279, 18.414634], [3.292663, -4.052665, 19.32065], [5.541526, 2.06236, 19.116324], [5.797165, 3.700979, 0.474647], [8.05476, 9.814445, 0.263787], [5.759594, 6.636754, 1.157743], [8.1787, 2.092407, 0.983856], [5.684167, 9.422573, 1.869409], [8.084119, 4.987384, 1.584436], [5.920692, 1.680701, 2.649831], [8.037224, 7.802196, 2.326613], [5.796915, 4.559383, 3.158639], [8.024856, 0.076689, 3.057187], [5.65488, 7.282697, 3.950484], [8.4176, 2.881577, 3.714577], [5.528035, -0.348132, 4.61583], [7.779626, 5.784371, 4.514762], [4.598541, 2.607598, 14.131189], [7.846418, -2.693745, 14.445819], [4.193453, 5.291535, 13.44997], [6.580923, 0.78652, 13.719535], [4.887254, -2.436211, 12.806605], [6.756123, 3.737487, 13.101159], [4.470563, 0.383176, 12.165562], [6.828113, 6.481843, 12.131123], [4.514641, 3.292634, 11.398407], [7.012889, -1.254598, 11.735039], [4.535938, 6.071392, 10.545018], [6.811014, 1.620455, 11.013523], [4.632375, -1.673601, 10.09674], [6.889219, 4.399734, 10.191723], [4.544993, 1.21861, 9.373157], [6.830845, 7.340244, 9.375025], [4.593863, 4.009854, 8.543845], [6.954003, -0.450856, 8.944777], [4.47877, 6.922023, 7.764353], [6.900582, 2.359895, 8.158915], [4.684539, -0.815315, 7.368588], [6.937722, 5.228953, 7.477973], [4.636149, 1.96043, 6.452332], [6.69394, 8.007743, 6.596362], [4.864975, 4.930648, 5.813922], [7.19287, 0.404775, 6.101051], [3.561799, 8.414, 5.104295], [6.788821, 3.080981, 5.41933]]}, "relaxed_by_dft_angstrom": {"symbols": ["Ti", "Ti", "Ti", "Ti", "Ti", "Ti", "Ti", "Ti", "Ti", "Ti", "Ti", "Ti", "Ti", "Ti", "Ti", "Ti", "Ti", "Ti", "Ti", "Ti", "Ti", "Ti", "Ti", "Ti", "Ti", "Ti", "Ti", "Ti", "Ti", "Ti", "Ti", "Ti", "Ti", "Ti", "Ti", "Ti", "Ti", "Ti", "Ti", "Ti", "Ti", "Ti", "Ti", "Ti", "Ti", "Ti", "Ti", "Ti", "Ti", "Ti", "Ti", "Ti", "Ti", "Ti", "Cu", "Ti", "Ti", "Ti", "Ti", "Ti", "Ti", "Ti", "Ti", "Ti", "Ti", "Ti", "Ti", "Ti", "Ti", "Ti", "Ti", "Ti", "Ti", "Ti", "Ti", "Ti", "Ti", "Ti", "Ti", "Ti", "Ti", "Ti", "Ti", "Ti", "Ti", "Ti", "Ti", "Ti", "Ti", "Ti", "Ti", "Ti", "Ti", "Ti", "Ti", "Ti", "Ti", "Ti", "Ti", "Ti", "Ti", "Ti", "Ti", "Ti", "Ti", "Ti", "Ti", "Ti", "Ti", "Ti", "Ti", "Ti"], "cell": [[9.2738, 0.0, 0.0], [0.0, 10.582654, 0.0], [2.086605, -4.938572, 19.524311]], "positions": [[8.263368, -0.010089, 15.143871], [10.505271, 6.096405, 14.90681], [7.600263, 2.869725, 15.83918], [10.33783, -1.571078, 15.513086], [7.990498, 5.698391, 16.44205], [10.248392, 1.190014, 16.421434], [7.941143, -2.009012, 17.198523], [10.089208, 4.073519, 16.887523], [7.889506, 0.805664, 17.994045], [10.270953, -3.667166, 17.660468], [7.820166, 3.69459, 18.55202], [10.205856, -0.848042, 18.395327], [7.928238, -4.052803, 19.297177], [10.194572, 2.059662, 19.103379], [1.148969, 3.716121, 0.5052], [3.413655, 9.816484, 0.258213], [1.13717, 6.614769, 1.206874], [3.536404, 2.073541, 0.980949], [1.069184, 9.473535, 1.931724], [3.451336, 4.960524, 1.590512], [1.271292, 1.717169, 2.662268], [3.354034, 7.764213, 2.414452], [1.082337, 4.650062, 3.191628], [3.37084, 0.085345, 3.116624], [0.919151, 7.37384, 4.268151], [3.769783, 2.893009, 3.717861], [0.905786, -0.3319, 4.629474], [3.071932, 5.777371, 4.461184], [9.234772, 2.603571, 14.12927], [3.223362, -2.696459, 14.465459], [8.831506, 5.286004, 13.454845], [1.947525, 0.79264, 13.719921], [9.512975, -2.451344, 12.786563], [2.127339, 3.729406, 13.105228], [9.123056, 0.362089, 12.159175], [2.206908, 6.457421, 12.147881], [9.168641, 3.263883, 11.400588], [2.375992, -1.263113, 11.767449], [9.150228, 6.04862, 10.568868], [2.188539, 1.623781, 11.011903], [9.279897, -1.698803, 10.068123], [2.273005, 4.418739, 10.189297], [9.175718, 1.194248, 9.377806], [2.204275, 7.274459, 9.48276], [9.268993, 3.999666, 8.560682], [2.297608, -0.417968, 8.987264], [9.124113, 6.849897, 7.825137], [2.268343, 2.352776, 8.169148], [9.278353, -0.830134, 7.309651], [2.341129, 5.281844, 7.369003], [9.267157, 1.896093, 6.455878], [2.020302, 8.129054, 6.870481], [9.426331, 4.807587, 5.880394], [2.554256, 0.40423, 6.121996], [8.050175, 8.674338, 4.763067], [2.152269, 3.078133, 5.426209], [3.618191, -0.005468, 15.154308], [5.860835, 6.09913, 14.90587], [2.970387, 2.873388, 15.851896], [5.700789, -1.56124, 15.522941], [3.347018, 5.6982, 16.463728], [5.602907, 1.192583, 16.42026], [3.302434, -2.008592, 17.210643], [5.445956, 4.073109, 16.897692], [3.262597, 0.807073, 18.016691], [5.635352, -3.668711, 17.655841], [3.175963, 3.68664, 18.585299], [5.564617, -0.855225, 18.402002], [3.289797, -4.038376, 19.310337], [5.548645, 2.073733, 19.111811], [5.795468, 3.705552, 0.469283], [8.062769, 9.829919, 0.252073], [5.759098, 6.637413, 1.155538], [8.171078, 2.087766, 0.983503], [5.682916, 9.421038, 1.868623], [8.069567, 4.997579, 1.597072], [5.905038, 1.698239, 2.637654], [8.046968, 7.780529, 2.336189], [5.773007, 4.579423, 3.149333], [7.991451, 0.07018, 3.090171], [5.68086, 7.334478, 3.983113], [8.395403, 2.884266, 3.717579], [5.491154, -0.31002, 4.618714], [7.71931, 5.757169, 4.563977], [4.604225, 2.600888, 14.126057], [7.846321, -2.690937, 14.451285], [4.197266, 5.279941, 13.454687], [6.596508, 0.786465, 13.712528], [4.881039, -2.454158, 12.791777], [6.764102, 3.734178, 13.092689], [4.476692, 0.367217, 12.172794], [6.833839, 6.46704, 12.143606], [4.527908, 3.279941, 11.396312], [7.015385, -1.26053, 11.729712], [4.551755, 6.05712, 10.543167], [6.821457, 1.606267, 11.01653], [4.631396, -1.674005, 10.08553], [6.906036, 4.381999, 10.188171], [4.549966, 1.215289, 9.376726], [6.839145, 7.315038, 9.412348], [4.606376, 4.006817, 8.540546], [6.95704, -0.461125, 8.925818], [4.47211, 6.93575, 7.771363], [6.913472, 2.350225, 8.160612], [4.671167, -0.80885, 7.355637], [6.938458, 5.248926, 7.474281], [4.637358, 1.974346, 6.460814], [6.708651, 8.013363, 6.667898], [4.909186, 4.953149, 5.783078], [7.187953, 0.347092, 6.092771], [3.542837, 8.432051, 5.093074], [6.791352, 3.056705, 5.421215]]}}, {"cell": "Σ13(31-40) tilt boundary with one Cu", "site": "interstitial, 12 neighbours at 2.46–3.32 Å and the next at 3.84", "energy_from_the_grain_eV": -0.005, "k_mesh": [4, 3, 2], "energy_eV": -287109.9217731919, "stress_GPa": [[-3.4978, 0.0018, -0.2952], [0.0018, -1.0472, -0.2297], [-0.2952, -0.2297, -1.9892]], "total_site_moment_bohr_magnetons": 0.0, "start_made_by": "relaxation in the learned potential PET-MAD", "start_angstrom": {"symbols": ["Ti", "Ti", "Ti", "Ti", "Ti", "Ti", "Ti", "Ti", "Ti", "Ti", "Ti", "Ti", "Ti", "Ti", "Ti", "Ti", "Ti", "Ti", "Ti", "Ti", "Ti", "Ti", "Ti", "Ti", "Ti", "Ti", "Ti", "Ti", "Ti", "Ti", "Ti", "Ti", "Ti", "Ti", "Ti", "Ti", "Ti", "Ti", "Ti", "Ti", "Ti", "Ti", "Ti", "Ti", "Ti", "Ti", "Ti", "Ti", "Ti", "Ti", "Ti", "Ti", "Ti", "Ti", "Ti", "Ti", "Ti", "Ti", "Ti", "Ti", "Ti", "Ti", "Ti", "Ti", "Ti", "Ti", "Ti", "Ti", "Ti", "Ti", "Ti", "Ti", "Ti", "Ti", "Ti", "Ti", "Ti", "Ti", "Ti", "Ti", "Ti", "Ti", "Ti", "Ti", "Ti", "Ti", "Ti", "Ti", "Ti", "Ti", "Ti", "Ti", "Ti", "Ti", "Ti", "Ti", "Ti", "Ti", "Ti", "Ti", "Ti", "Ti", "Ti", "Ti", "Ti", "Ti", "Ti", "Ti", "Ti", "Ti", "Ti", "Ti", "Cu"], "cell": [[9.2738, 0.0, 0.0], [0.0, 10.582654, 0.0], [2.086605, -4.938572, 19.524311]], "positions": [[8.244047, 0.068781, 15.059512], [10.411493, 6.357459, 14.910269], [7.761056, 2.916616, 15.817898], [10.291919, -1.427481, 15.521984], [8.060959, 5.660996, 16.400698], [10.233651, 1.280445, 16.440658], [7.940987, -2.030489, 17.148368], [10.232664, 4.110568, 17.363142], [7.928961, 0.793111, 17.9429], [10.270049, -3.60498, 17.719325], [7.840999, 3.65534, 18.604983], [10.216342, -0.853086, 18.407886], [7.963441, -4.096994, 19.267949], [10.266697, 2.036462, 19.161234], [1.171128, 3.635185, 0.459575], [3.489854, 9.824998, 0.307137], [1.194305, 6.535989, 1.208078], [3.560648, 2.052214, 0.981539], [1.131299, 9.382902, 1.9603], [3.489381, 4.925723, 1.54142], [1.286921, 1.600669, 2.666538], [3.449789, 7.738439, 2.336532], [1.157939, 4.462575, 3.122631], [3.405431, 0.030216, 3.142487], [1.044504, 7.218105, 4.03651], [3.790303, 2.833858, 3.692583], [0.905413, -0.44004, 4.64775], [3.132315, 5.692913, 4.376912], [10.143367, 3.656572, 14.822072], [3.156545, -2.640945, 14.448807], [8.812861, 5.357969, 13.291169], [1.774263, 0.897762, 13.727707], [9.458745, -2.384454, 12.795722], [2.085041, 3.664093, 12.661579], [9.068061, 0.32981, 11.985908], [2.096066, 6.514781, 12.108831], [9.097274, 3.299079, 11.164759], [2.308481, -1.217678, 11.78866], [9.096576, 6.070858, 10.472401], [2.136107, 1.624736, 10.91201], [9.212013, -1.717634, 10.077328], [2.215977, 4.431893, 10.044244], [9.113894, 1.206715, 9.296499], [2.128872, 7.325591, 9.389276], [9.198441, 4.02425, 8.440277], [2.233977, -0.429371, 8.975547], [9.004902, 6.907059, 7.732496], [2.225177, 2.355797, 8.107278], [9.206048, -0.835256, 7.386581], [2.27518, 5.280434, 7.312172], [9.258876, 1.903758, 6.398842], [1.871508, 8.100739, 6.721318], [9.442975, 4.867439, 5.784711], [2.549737, 0.368803, 6.115987], [8.162878, 8.368703, 5.089303], [2.155445, 3.043479, 5.400938], [3.608404, 0.036714, 15.132616], [5.796221, 6.124017, 14.912942], [3.144803, 2.769295, 16.197559], [5.664182, -1.542016, 15.533094], [3.306667, 5.651301, 16.487389], [5.651589, 1.225084, 16.350052], [3.29096, -2.071039, 17.190971], [5.565132, 4.127599, 16.889889], [3.297402, 0.701907, 18.009363], [5.65026, -3.696854, 17.647404], [3.305161, 3.685725, 18.74675], [5.59578, -0.891196, 18.375319], [3.308281, -4.09805, 19.30822], [5.597004, 2.029732, 19.058423], [5.816815, 3.664318, 0.429492], [8.095746, 9.80562, 0.398483], [5.811359, 6.563431, 1.15802], [8.183824, 2.058511, 1.025754], [5.753484, 9.381579, 1.933097], [8.121508, 4.924386, 1.589337], [5.918489, 1.604036, 2.654322], [8.085301, 7.738913, 2.387551], [5.78099, 4.477519, 3.115979], [8.029041, 0.02589, 3.173918], [5.675776, 7.2298, 4.014917], [8.421582, 2.829533, 3.709789], [5.532331, -0.43154, 4.651971], [7.757249, 5.689614, 4.400484], [4.424535, 2.620573, 14.070862], [7.788142, -2.671892, 14.426489], [4.02469, 5.312217, 13.501705], [6.433629, 0.744571, 13.686309], [4.806977, -2.428579, 12.808054], [6.626704, 3.809057, 13.13029], [4.38423, 0.418083, 12.15487], [6.752025, 6.473799, 12.10064], [4.50708, 3.308928, 11.325623], [6.927185, -1.267869, 11.726928], [4.438208, 6.064124, 10.578464], [6.763819, 1.645872, 11.010546], [4.557336, -1.659936, 10.116775], [6.838826, 4.461418, 10.126792], [4.503547, 1.219735, 9.343021], [6.726513, 7.31767, 9.407025], [4.575445, 4.029388, 8.490184], [6.878219, -0.427356, 9.003517], [4.372378, 6.900303, 7.757548], [6.85552, 2.361984, 8.158345], [4.569599, -0.829259, 7.41308], [6.904484, 5.284153, 7.332529], [4.624241, 1.917147, 6.423647], [6.496449, 8.101316, 6.729088], [4.804613, 4.86937, 5.796214], [7.172786, 0.376795, 6.137945], [3.53234, 8.375141, 5.075433], [6.790065, 3.054388, 5.421749], [8.651785, 2.331861, 13.441355]]}, "relaxed_by_dft_angstrom": {"symbols": ["Ti", "Ti", "Ti", "Ti", "Ti", "Ti", "Ti", "Ti", "Ti", "Ti", "Ti", "Ti", "Ti", "Ti", "Ti", "Ti", "Ti", "Ti", "Ti", "Ti", "Ti", "Ti", "Ti", "Ti", "Ti", "Ti", "Ti", "Ti", "Ti", "Ti", "Ti", "Ti", "Ti", "Ti", "Ti", "Ti", "Ti", "Ti", "Ti", "Ti", "Ti", "Ti", "Ti", "Ti", "Ti", "Ti", "Ti", "Ti", "Ti", "Ti", "Ti", "Ti", "Ti", "Ti", "Ti", "Ti", "Ti", "Ti", "Ti", "Ti", "Ti", "Ti", "Ti", "Ti", "Ti", "Ti", "Ti", "Ti", "Ti", "Ti", "Ti", "Ti", "Ti", "Ti", "Ti", "Ti", "Ti", "Ti", "Ti", "Ti", "Ti", "Ti", "Ti", "Ti", "Ti", "Ti", "Ti", "Ti", "Ti", "Ti", "Ti", "Ti", "Ti", "Ti", "Ti", "Ti", "Ti", "Ti", "Ti", "Ti", "Ti", "Ti", "Ti", "Ti", "Ti", "Ti", "Ti", "Ti", "Ti", "Ti", "Ti", "Ti", "Cu"], "cell": [[9.2738, 0.0, 0.0], [0.0, 10.582654, 0.0], [2.086605, -4.938572, 19.524311]], "positions": [[8.19282, 0.091649, 15.077137], [10.392295, 6.523867, 14.900712], [7.707932, 2.94129, 15.839567], [10.298918, -1.329595, 15.49333], [8.071653, 5.647708, 16.342803], [10.221403, 1.351866, 16.375839], [7.963148, -2.029506, 17.135554], [10.18053, 4.08627, 17.294201], [7.948589, 0.80908, 17.94614], [10.265896, -3.620981, 17.730511], [7.810481, 3.672679, 18.633575], [10.221806, -0.819441, 18.388464], [7.953643, -4.100412, 19.283958], [10.251958, 2.063744, 19.169659], [1.172003, 3.658976, 0.451215], [3.464751, 9.831373, 0.320857], [1.196579, 6.555639, 1.203168], [3.566447, 2.071516, 0.96918], [1.116434, 9.391153, 1.96037], [3.492578, 4.921609, 1.537476], [1.293115, 1.614811, 2.646951], [3.445692, 7.746049, 2.347727], [1.15678, 4.481846, 3.118593], [3.403178, 0.043314, 3.140627], [1.046818, 7.223138, 4.060115], [3.79467, 2.835454, 3.686642], [0.910884, -0.43615, 4.637292], [3.141505, 5.684573, 4.372295], [10.111036, 3.808233, 14.878805], [3.147847, -2.572448, 14.433793], [8.771475, 5.410606, 13.322171], [1.817811, 0.92806, 13.681024], [9.456122, -2.396545, 12.776229], [2.137817, 3.657116, 12.707332], [9.074981, 0.305748, 11.989008], [2.095288, 6.459644, 12.143081], [9.111408, 3.258941, 11.262527], [2.308207, -1.251674, 11.785344], [9.111977, 6.037485, 10.485103], [2.154608, 1.608454, 10.88865], [9.202023, -1.732387, 10.052932], [2.234228, 4.380559, 10.057112], [9.115367, 1.208809, 9.287296], [2.14285, 7.303585, 9.416668], [9.215261, 3.996129, 8.45633], [2.228468, -0.447075, 8.97555], [9.012864, 6.896406, 7.751105], [2.239367, 2.329072, 8.0742], [9.203889, -0.8307, 7.371681], [2.279847, 5.272613, 7.321081], [9.259621, 1.90635, 6.380237], [1.896815, 8.089254, 6.746909], [9.441745, 4.860188, 5.798271], [2.550544, 0.352424, 6.100546], [8.162671, 8.358647, 5.099885], [2.156847, 3.031614, 5.385295], [3.583542, 0.061156, 15.154218], [5.810446, 6.098591, 14.908872], [3.103877, 2.811806, 16.057505], [5.662119, -1.544755, 15.527962], [3.296896, 5.65948, 16.484955], [5.646961, 1.238779, 16.362075], [3.2753, -2.071483, 17.180995], [5.517555, 4.125167, 16.900347], [3.280323, 0.753351, 17.990515], [5.665447, -3.688488, 17.628895], [3.286781, 3.679052, 18.705455], [5.596733, -0.876889, 18.354595], [3.317945, -4.088807, 19.302335], [5.59481, 2.027038, 19.062207], [5.829006, 3.662625, 0.422542], [8.088294, 9.820164, 0.40176], [5.811384, 6.569725, 1.170426], [8.197969, 2.069721, 1.016398], [5.740061, 9.37593, 1.949027], [8.119158, 4.940505, 1.577215], [5.920644, 1.608235, 2.631382], [8.086076, 7.740964, 2.405813], [5.787678, 4.475652, 3.114524], [8.027841, 0.042646, 3.182771], [5.67828, 7.217126, 4.028505], [8.420564, 2.839636, 3.694784], [5.534801, -0.432578, 4.644484], [7.758017, 5.679623, 4.413731], [4.525426, 2.619667, 14.084323], [7.756179, -2.637381, 14.418573], [3.944373, 5.303747, 13.585439], [6.458572, 0.736982, 13.672188], [4.807896, -2.455802, 12.791885], [6.638753, 3.817625, 13.156429], [4.373707, 0.386668, 12.16816], [6.748088, 6.446112, 12.103022], [4.533726, 3.268602, 11.339328], [6.921808, -1.293173, 11.707523], [4.436198, 6.015887, 10.595438], [6.772252, 1.602554, 11.00571], [4.54715, -1.683145, 10.109325], [6.862402, 4.425705, 10.127038], [4.505026, 1.20424, 9.337784], [6.727284, 7.296021, 9.427389], [4.582643, 4.005994, 8.495932], [6.871575, -0.446352, 8.984954], [4.380911, 6.880498, 7.780438], [6.861139, 2.351058, 8.139097], [4.556978, -0.840092, 7.40233], [6.913385, 5.262167, 7.350661], [4.630712, 1.905717, 6.406878], [6.512234, 8.081372, 6.749454], [4.802919, 4.852937, 5.807725], [7.166038, 0.358505, 6.135027], [3.540985, 8.361787, 5.076469], [6.78534, 3.034078, 5.404643], [8.732797, 2.265729, 13.547771]]}}, {"cell": "clean (10-11) twin boundary", "k_mesh": [4, 6, 1], "energy_eV": -210366.14538684112, "stress_GPa": [[1.9174, 0.0083, -0.1148], [0.0083, -0.379, 0.297], [-0.1148, 0.297, -0.4918]], "total_site_moment_bohr_magnetons": 0.0, "start_made_by": "relaxation in the learned potential PET-MAD", "start_angstrom": {"symbols": ["Ti", "Ti", "Ti", "Ti", "Ti", "Ti", "Ti", "Ti", "Ti", "Ti", "Ti", "Ti", "Ti", "Ti", "Ti", "Ti", "Ti", "Ti", "Ti", "Ti", "Ti", "Ti", "Ti", "Ti", "Ti", "Ti", "Ti", "Ti", "Ti", "Ti", "Ti", "Ti", "Ti", "Ti", "Ti", "Ti", "Ti", "Ti", "Ti", "Ti", "Ti", "Ti", "Ti", "Ti", "Ti", "Ti", "Ti", "Ti", "Ti", "Ti", "Ti", "Ti", "Ti", "Ti", "Ti", "Ti", "Ti", "Ti", "Ti", "Ti", "Ti", "Ti", "Ti", "Ti", "Ti", "Ti", "Ti", "Ti", "Ti", "Ti", "Ti", "Ti", "Ti", "Ti", "Ti", "Ti", "Ti", "Ti", "Ti", "Ti", "Ti", "Ti", "Ti", "Ti"], "cell": [[8.8053, -0.0, 0.0], [-1.46755, 5.287906, 0.0], [-0.073378, 0.969449, 31.313173]], "positions": [[3.486124, 5.436102, 23.640529], [3.490704, 1.723911, 25.576501], [2.013436, 4.234139, 25.853377], [0.542851, 2.951038, 27.968863], [3.483304, 5.728514, 27.950425], [2.016021, 4.259084, 30.094539], [0.551189, 1.717879, 30.318815], [3.560421, 4.540173, 1.024664], [2.095589, 1.998968, 1.24894], [0.628306, 0.529538, 3.393053], [3.568759, 3.307015, 3.374616], [2.098174, 2.023913, 5.490102], [3.556006, 4.534141, 5.766978], [0.625486, 0.82195, 7.702949], [2.029194, 2.969499, 23.308551], [0.556047, 1.35005, 21.420337], [3.504996, 4.187497, 21.060325], [2.030999, 2.549173, 19.199311], [2.048123, 5.394744, 18.825165], [3.50841, 3.748591, 16.974285], [2.059592, 1.309107, 16.595718], [2.052018, 4.948945, 14.74776], [0.6032, 2.509461, 14.369194], [2.063487, 0.863308, 12.518314], [2.080611, 3.708879, 12.144168], [0.606614, 2.070555, 10.283154], [3.555563, 4.908002, 9.923141], [2.082416, 3.288553, 8.034928], [6.421224, 5.436102, 23.640529], [6.425804, 1.723911, 25.576501], [4.948536, 4.234139, 25.853377], [3.477951, 2.951038, 27.968863], [6.418404, 5.728514, 27.950425], [4.951121, 4.259084, 30.094539], [3.486289, 1.717879, 30.318815], [6.495521, 4.540173, 1.024664], [5.030689, 1.998968, 1.24894], [3.563406, 0.529538, 3.393053], [6.503859, 3.307015, 3.374616], [5.033274, 2.023913, 5.490102], [6.491106, 4.534141, 5.766978], [3.560586, 0.82195, 7.702949], [4.964294, 2.969499, 23.308551], [3.491147, 1.35005, 21.420337], [6.440096, 4.187497, 21.060325], [4.966099, 2.549173, 19.199311], [4.983223, 5.394744, 18.825165], [6.44351, 3.748591, 16.974285], [4.994692, 1.309107, 16.595718], [4.987118, 4.948945, 14.74776], [3.5383, 2.509461, 14.369194], [4.998587, 0.863308, 12.518314], [5.015711, 3.708879, 12.144168], [3.541714, 2.070555, 10.283154], [6.490663, 4.908002, 9.923141], [5.017516, 3.288553, 8.034928], [0.551024, 5.436102, 23.640529], [0.555604, 1.723911, 25.576501], [-0.921664, 4.234139, 25.853377], [6.413051, 2.951038, 27.968863], [0.548204, 5.728514, 27.950425], [-0.919079, 4.259084, 30.094539], [6.421389, 1.717879, 30.318815], [0.625321, 4.540173, 1.024664], [7.965789, 1.998968, 1.24894], [6.498506, 0.529538, 3.393053], [0.633659, 3.307015, 3.374616], [7.968374, 2.023913, 5.490102], [0.620906, 4.534141, 5.766978], [6.495686, 0.82195, 7.702949], [7.899394, 2.969499, 23.308551], [6.426247, 1.35005, 21.420337], [0.569896, 4.187497, 21.060325], [7.901199, 2.549173, 19.199311], [-0.886977, 5.394744, 18.825165], [0.57331, 3.748591, 16.974285], [7.929792, 1.309107, 16.595718], [-0.883082, 4.948945, 14.74776], [6.4734, 2.509461, 14.369194], [7.933687, 0.863308, 12.518314], [-0.854489, 3.708879, 12.144168], [6.476814, 2.070555, 10.283154], [0.620463, 4.908002, 9.923141], [-0.852684, 3.288553, 8.034928]]}, "relaxed_by_dft_angstrom": {"symbols": ["Ti", "Ti", "Ti", "Ti", "Ti", "Ti", "Ti", "Ti", "Ti", "Ti", "Ti", "Ti", "Ti", "Ti", "Ti", "Ti", "Ti", "Ti", "Ti", "Ti", "Ti", "Ti", "Ti", "Ti", "Ti", "Ti", "Ti", "Ti", "Ti", "Ti", "Ti", "Ti", "Ti", "Ti", "Ti", "Ti", "Ti", "Ti", "Ti", "Ti", "Ti", "Ti", "Ti", "Ti", "Ti", "Ti", "Ti", "Ti", "Ti", "Ti", "Ti", "Ti", "Ti", "Ti", "Ti", "Ti", "Ti", "Ti", "Ti", "Ti", "Ti", "Ti", "Ti", "Ti", "Ti", "Ti", "Ti", "Ti", "Ti", "Ti", "Ti", "Ti", "Ti", "Ti", "Ti", "Ti", "Ti", "Ti", "Ti", "Ti", "Ti", "Ti", "Ti", "Ti"], "cell": [[8.8053, 0.0, 0.0], [-1.46755, 5.287906, 0.0], [-0.073378, 0.969449, 31.313173]], "positions": [[3.495286, 5.414456, 23.63594], [3.494652, 1.707471, 25.536297], [2.023453, 4.215751, 25.852533], [0.554068, 2.956346, 27.962268], [3.489871, 5.748814, 27.931642], [2.02027, 4.261156, 30.074581], [0.552258, 1.728696, 30.354635], [3.559352, 4.529356, 0.988843], [2.09134, 1.996896, 1.268897], [0.621739, 0.509238, 3.411836], [3.557542, 3.301706, 3.381211], [2.088157, 2.042301, 5.490946], [3.552058, 4.550581, 5.807181], [0.616324, 0.843596, 7.707539], [2.031868, 2.946477, 23.2965], [0.565775, 1.336462, 21.414758], [3.506016, 4.17412, 21.056302], [2.039961, 2.541914, 19.194436], [2.046486, 5.387071, 18.822816], [3.515363, 3.746804, 16.9704], [2.055124, 1.305577, 16.597514], [2.056486, 4.952475, 14.745965], [0.596247, 2.511248, 14.373079], [2.065124, 0.870981, 12.520663], [2.071649, 3.716138, 12.149042], [0.605594, 2.083932, 10.287177], [3.545835, 4.92159, 9.92872], [2.079742, 3.311575, 8.046978], [6.430386, 5.414456, 23.63594], [6.429752, 1.707471, 25.536297], [4.958553, 4.215751, 25.852533], [3.489168, 2.956346, 27.962268], [6.424971, 5.748814, 27.931642], [4.95537, 4.261156, 30.074581], [3.487358, 1.728696, 30.354635], [6.494452, 4.529356, 0.988843], [5.02644, 1.996896, 1.268897], [3.556839, 0.509238, 3.411836], [6.492642, 3.301706, 3.381211], [5.023257, 2.042301, 5.490946], [6.487158, 4.550581, 5.807181], [3.551424, 0.843596, 7.707539], [4.966968, 2.946477, 23.2965], [3.500875, 1.336462, 21.414758], [6.441116, 4.17412, 21.056302], [4.975061, 2.541914, 19.194436], [4.981586, 5.387071, 18.822816], [6.450463, 3.746804, 16.9704], [4.990224, 1.305577, 16.597514], [4.991586, 4.952475, 14.745965], [3.531347, 2.511248, 14.373079], [5.000224, 0.870981, 12.520663], [5.006749, 3.716138, 12.149042], [3.540694, 2.083932, 10.287177], [6.480935, 4.92159, 9.92872], [5.014842, 3.311575, 8.046978], [0.560186, 5.414456, 23.63594], [0.559552, 1.707471, 25.536297], [-0.911647, 4.215751, 25.852533], [6.424268, 2.956346, 27.962268], [0.554771, 5.748814, 27.931642], [-0.91483, 4.261156, 30.074581], [6.422458, 1.728696, 30.354635], [0.624252, 4.529356, 0.988843], [7.96154, 1.996896, 1.268897], [6.491939, 0.509238, 3.411836], [0.622442, 3.301706, 3.381211], [7.958357, 2.042301, 5.490946], [0.616958, 4.550581, 5.807181], [6.486524, 0.843596, 7.707539], [7.902068, 2.946477, 23.2965], [6.435975, 1.336462, 21.414758], [0.570916, 4.17412, 21.056302], [7.910161, 2.541914, 19.194436], [-0.888614, 5.387071, 18.822816], [0.580263, 3.746804, 16.9704], [7.925324, 1.305577, 16.597514], [-0.878614, 4.952475, 14.745965], [6.466447, 2.511248, 14.373079], [7.935324, 0.870981, 12.520663], [-0.863451, 3.716138, 12.149042], [6.475794, 2.083932, 10.287177], [0.610735, 4.92159, 9.92872], [-0.855358, 3.311575, 8.046978]]}}, {"cell": "(10-11) twin boundary with one Cu", "site": "in place of one Ti, 0.1 Å from site 2, with like sites only 2.94 Å apart, 11 neighbours at 2.57–3.05 Å and the next at 4.00", "energy_from_the_grain_eV": -0.386, "k_mesh": [4, 6, 1], "energy_eV": -214493.20138139278, "stress_GPa": [[1.8612, 0.0036, -0.1099], [0.0036, 0.2794, 0.3059], [-0.1099, 0.3059, 0.3182]], "total_site_moment_bohr_magnetons": 0.0, "start_made_by": "relaxation in the learned potential PET-MAD", "start_angstrom": {"symbols": ["Ti", "Ti", "Ti", "Ti", "Ti", "Ti", "Ti", "Ti", "Ti", "Ti", "Ti", "Ti", "Ti", "Ti", "Ti", "Ti", "Ti", "Ti", "Ti", "Ti", "Ti", "Ti", "Ti", "Ti", "Ti", "Ti", "Ti", "Ti", "Ti", "Ti", "Ti", "Ti", "Ti", "Ti", "Ti", "Ti", "Ti", "Ti", "Ti", "Ti", "Ti", "Ti", "Ti", "Ti", "Ti", "Ti", "Ti", "Ti", "Ti", "Ti", "Ti", "Ti", "Ti", "Ti", "Ti", "Ti", "Ti", "Ti", "Ti", "Ti", "Ti", "Ti", "Ti", "Ti", "Ti", "Ti", "Cu", "Ti", "Ti", "Ti", "Ti", "Ti", "Ti", "Ti", "Ti", "Ti", "Ti", "Ti", "Ti", "Ti", "Ti", "Ti", "Ti", "Ti"], "cell": [[8.8053, 0.0, 0.0], [-1.46755, 5.287906, 0.0], [-0.073378, 0.969449, 31.313173]], "positions": [[3.495118, 5.428259, 23.654206], [3.508498, 1.715145, 25.581054], [2.034007, 4.22351, 25.888856], [0.551091, 2.962261, 28.019365], [3.4927, 5.759062, 28.013511], [2.000195, 4.253546, 30.133619], [0.570467, 1.743971, 30.451853], [3.572376, 4.529019, 0.965244], [2.13015, 1.980199, 1.364718], [0.629195, 0.566482, 3.412348], [3.481176, 3.259631, 3.387497], [2.122176, 2.031939, 5.412002], [3.562822, 4.551848, 5.840471], [0.638056, 0.847251, 7.637799], [2.03273, 2.956867, 23.325432], [0.569061, 1.349689, 21.426324], [3.50765, 4.185033, 21.071792], [2.041291, 2.556077, 19.195623], [2.046567, 5.397589, 18.829653], [3.516293, 3.759773, 16.961687], [2.056105, 1.314735, 16.592427], [2.059123, 4.964003, 14.726125], [0.594907, 2.519811, 14.360499], [2.064603, 0.881586, 12.498304], [2.071244, 3.722268, 12.122322], [0.604097, 2.087561, 10.243665], [3.542039, 4.929184, 9.872947], [2.057221, 3.307862, 7.99584], [6.435616, 5.427207, 23.657234], [6.428474, 1.719898, 25.561499], [4.956864, 4.235674, 25.888406], [3.4858, 2.964227, 28.00688], [6.430037, 5.757724, 27.991975], [4.961051, 4.235579, 30.115629], [3.450033, 1.729634, 30.439693], [6.490269, 4.509536, 0.986715], [5.03967, 2.019024, 1.400773], [3.534813, 0.3837, 3.431044], [6.696207, 3.293175, 3.393813], [5.038004, 2.062623, 5.382665], [6.487268, 4.528024, 5.834133], [3.514405, 0.843428, 7.639767], [4.966239, 2.957737, 23.326462], [3.502274, 1.35077, 21.427111], [6.441166, 4.185685, 21.071802], [4.9775, 2.555483, 19.19534], [4.982745, 5.397196, 18.828937], [6.451442, 3.759383, 16.959463], [4.990348, 1.314796, 16.592548], [4.992043, 4.963872, 14.724772], [3.533023, 2.519965, 14.35797], [4.995387, 0.879611, 12.485707], [5.002211, 3.726937, 12.117068], [3.538764, 2.089557, 10.245495], [6.480469, 4.926348, 9.882834], [5.011299, 3.294251, 8.01701], [0.56281, 5.429373, 23.667022], [0.555717, 1.717062, 25.582391], [-0.913804, 4.227992, 25.882921], [6.427866, 2.967468, 27.983304], [0.561006, 5.757103, 27.963179], [-0.890777, 4.271981, 30.12584], [6.445751, 1.740129, 30.386443], [0.59986, 4.475781, 1.142414], [7.918912, 1.982004, 1.321775], [6.498813, 0.38394, 3.430424], [0.640449, 3.19964, 3.397223], [7.925634, 2.024973, 5.453926], [0.582105, 4.510878, 5.661556], [6.498662, 0.860713, 7.682497], [7.90763, 2.957207, 23.322541], [6.437456, 1.35185, 21.427889], [0.572902, 4.184988, 21.076474], [7.911853, 2.555691, 19.196897], [-0.887904, 5.39728, 18.827999], [0.582569, 3.75907, 16.963006], [7.924748, 1.314828, 16.592148], [-0.878961, 4.962751, 14.728391], [6.464655, 2.519127, 14.351601], [7.941548, 0.878717, 12.491242], [-0.860486, 3.722156, 12.124591], [6.479359, 2.088072, 10.266228], [0.612313, 4.928628, 9.905694], [-0.830577, 3.319251, 8.004422]]}, "relaxed_by_dft_angstrom": {"symbols": ["Ti", "Ti", "Ti", "Ti", "Ti", "Ti", "Ti", "Ti", "Ti", "Ti", "Ti", "Ti", "Ti", "Ti", "Ti", "Ti", "Ti", "Ti", "Ti", "Ti", "Ti", "Ti", "Ti", "Ti", "Ti", "Ti", "Ti", "Ti", "Ti", "Ti", "Ti", "Ti", "Ti", "Ti", "Ti", "Ti", "Ti", "Ti", "Ti", "Ti", "Ti", "Ti", "Ti", "Ti", "Ti", "Ti", "Ti", "Ti", "Ti", "Ti", "Ti", "Ti", "Ti", "Ti", "Ti", "Ti", "Ti", "Ti", "Ti", "Ti", "Ti", "Ti", "Ti", "Ti", "Ti", "Ti", "Cu", "Ti", "Ti", "Ti", "Ti", "Ti", "Ti", "Ti", "Ti", "Ti", "Ti", "Ti", "Ti", "Ti", "Ti", "Ti", "Ti", "Ti"], "cell": [[8.8053, 0.0, 0.0], [-1.46755, 5.287906, 0.0], [-0.073378, 0.969449, 31.313173]], "positions": [[3.498642, 5.41473, 23.654107], [3.507655, 1.709748, 25.571888], [2.038385, 4.216074, 25.887808], [0.561265, 2.946552, 28.018527], [3.494484, 5.752178, 28.01452], [1.999052, 4.255636, 30.125247], [0.578466, 1.732799, 30.43651], [3.584437, 4.533433, 0.966428], [2.134645, 1.985012, 1.348391], [0.644185, 0.657359, 3.407713], [3.50855, 3.284559, 3.382267], [2.132684, 2.0351, 5.418925], [3.571011, 4.571561, 5.835454], [0.641117, 0.861993, 7.636058], [2.037043, 2.942537, 23.323224], [0.572704, 1.336728, 21.425456], [3.512268, 4.172583, 21.070701], [2.044342, 2.54562, 19.197325], [2.049627, 5.388716, 18.832778], [3.516721, 3.753381, 16.965442], [2.056596, 1.308819, 16.59301], [2.059232, 4.962609, 14.727223], [0.591839, 2.518703, 14.367274], [2.063584, 0.886342, 12.506239], [2.062553, 3.721193, 12.123104], [0.595417, 2.088587, 10.243748], [3.544697, 4.940115, 9.871906], [2.053679, 3.322531, 8.010961], [6.441975, 5.416122, 23.658801], [6.432938, 1.707572, 25.561783], [4.961937, 4.218863, 25.89175], [3.487878, 2.952639, 28.001849], [6.426655, 5.749662, 27.992527], [4.960911, 4.232209, 30.115748], [3.452502, 1.719241, 30.418852], [6.483128, 4.50957, 0.980262], [5.040008, 2.002473, 1.356766], [3.543522, 0.432203, 3.42253], [6.642255, 3.303631, 3.388864], [5.0366, 2.062241, 5.410784], [6.473966, 4.539132, 5.835117], [3.502561, 0.836685, 7.647893], [4.973101, 2.947644, 23.325588], [3.508341, 1.338187, 21.429504], [6.445683, 4.172892, 21.073422], [4.982307, 2.545308, 19.197124], [4.986845, 5.387491, 18.830055], [6.453446, 3.752454, 16.959055], [4.989446, 1.309541, 16.596487], [4.993082, 4.962976, 14.731559], [3.533352, 2.520033, 14.362468], [4.987397, 0.879864, 12.487213], [4.998613, 3.72861, 12.128823], [3.535898, 2.103679, 10.247386], [6.466372, 4.927194, 9.885443], [5.003266, 3.294591, 8.013327], [0.565445, 5.414896, 23.667422], [0.562419, 1.713585, 25.578019], [-0.911578, 4.220027, 25.885474], [6.434165, 2.956969, 27.985581], [0.562337, 5.742676, 27.964375], [-0.889752, 4.264557, 30.117825], [6.439757, 1.731328, 30.37187], [0.608168, 4.496738, 1.150567], [7.914951, 1.976613, 1.320147], [6.491667, 0.430468, 3.41304], [0.606468, 3.248629, 3.396359], [7.901357, 2.025318, 5.455499], [0.583598, 4.51743, 5.65465], [6.499631, 0.859293, 7.7046], [7.911097, 2.945081, 23.32161], [6.441114, 1.337963, 21.429765], [0.578096, 4.172917, 21.076244], [7.91534, 2.545357, 19.199537], [-0.885485, 5.387043, 18.82915], [0.586252, 3.753728, 16.965859], [7.926872, 1.310613, 16.596302], [-0.882067, 4.959544, 14.731102], [6.461778, 2.515691, 14.350836], [7.941382, 0.882903, 12.490863], [-0.859118, 3.726952, 12.126004], [6.476163, 2.098304, 10.275507], [0.612207, 4.933906, 9.9192], [-0.836637, 3.337423, 8.017347]]}}, {"cell": "(10-11) twin boundary with one Cu", "site": "in place of one Ti, 0.0 Å from site 8, with like sites only 2.87 Å apart, 12 neighbours at 2.78–2.95 Å and the next at 4.13", "energy_from_the_grain_eV": -0.023, "k_mesh": [4, 6, 1], "energy_eV": -214492.84835680207, "stress_GPa": [[2.3754, 0.0097, -0.0864], [0.0097, 0.1765, 0.2875], [-0.0864, 0.2875, 0.1019]], "total_site_moment_bohr_magnetons": 0.0, "start_made_by": "relaxation in the learned potential PET-MAD", "start_angstrom": {"symbols": ["Ti", "Ti", "Ti", "Ti", "Ti", "Ti", "Ti", "Ti", "Ti", "Ti", "Ti", "Ti", "Ti", "Ti", "Ti", "Ti", "Ti", "Ti", "Ti", "Ti", "Ti", "Ti", "Ti", "Ti", "Ti", "Ti", "Ti", "Ti", "Ti", "Ti", "Ti", "Ti", "Ti", "Ti", "Ti", "Ti", "Ti", "Ti", "Ti", "Ti", "Ti", "Ti", "Ti", "Ti", "Ti", "Cu", "Ti", "Ti", "Ti", "Ti", "Ti", "Ti", "Ti", "Ti", "Ti", "Ti", "Ti", "Ti", "Ti", "Ti", "Ti", "Ti", "Ti", "Ti", "Ti", "Ti", "Ti", "Ti", "Ti", "Ti", "Ti", "Ti", "Ti", "Ti", "Ti", "Ti", "Ti", "Ti", "Ti", "Ti", "Ti", "Ti", "Ti", "Ti"], "cell": [[8.8053, 0.0, 0.0], [-1.46755, 5.287906, 0.0], [-0.073378, 0.969449, 31.313173]], "positions": [[3.502377, 5.415081, 23.583134], [3.495342, 1.70019, 25.505101], [2.029509, 4.21034, 25.817775], [0.551987, 2.957144, 27.935007], [3.493397, 5.748584, 27.909194], [2.022733, 4.257307, 30.062774], [0.557035, 1.72634, 30.339756], [3.562163, 4.521754, 0.98556], [2.092612, 1.991349, 1.265741], [0.625891, 0.50203, 3.420071], [3.555099, 3.293443, 3.388278], [2.089059, 2.036242, 5.509397], [3.552778, 4.544818, 5.821677], [0.616931, 0.839997, 7.73504], [2.032892, 2.950215, 23.242342], [0.575581, 1.355902, 21.368635], [3.559756, 4.123057, 21.005794], [2.057381, 2.606386, 19.154094], [2.088922, 5.494446, 18.824378], [3.50244, 3.759275, 17.079643], [2.046598, 1.318471, 16.593549], [2.081457, 4.959367, 14.801296], [0.59633, 2.529493, 14.399118], [2.071225, 0.871134, 12.570518], [2.077833, 3.718643, 12.189874], [0.608916, 2.082697, 10.325122], [3.549796, 4.918787, 9.964658], [2.081623, 3.308348, 8.072743], [6.430573, 5.41545, 23.585483], [6.436208, 1.701239, 25.514607], [4.96201, 4.21308, 25.837682], [3.484945, 2.955334, 27.941672], [6.433472, 5.747224, 27.914164], [4.957568, 4.256649, 30.060961], [3.489409, 1.726327, 30.345801], [6.49834, 4.522308, 0.984388], [5.029095, 1.991322, 1.266108], [3.5606, 0.501523, 3.418178], [6.491141, 3.293721, 3.388179], [5.023918, 2.036202, 5.506726], [6.488894, 4.545486, 5.822439], [3.553214, 0.839474, 7.734479], [4.973761, 2.94201, 23.295113], [3.562211, 1.321519, 21.403062], [6.407626, 4.200308, 20.99847], [4.994682, 2.556907, 19.200098], [4.945746, 5.377723, 18.848851], [6.468071, 3.731384, 17.060763], [5.007543, 1.304951, 16.686382], [4.986299, 4.942316, 14.820757], [3.545031, 2.515863, 14.431372], [5.00552, 0.872556, 12.56231], [5.011001, 3.716583, 12.204224], [3.545024, 2.08337, 10.321532], [6.477797, 4.920066, 9.964289], [5.016294, 3.309605, 8.067304], [0.557191, 5.418931, 23.598406], [0.558001, 1.709788, 25.500882], [-0.915098, 4.213593, 25.808681], [6.428823, 2.958272, 27.9424], [0.557596, 5.745933, 27.905741], [-0.910235, 4.256745, 30.06605], [6.42476, 1.726467, 30.346544], [0.626358, 4.522794, 0.986804], [7.964779, 1.991055, 1.26723], [6.496131, 0.501403, 3.418856], [0.620595, 3.294143, 3.39002], [7.959235, 2.036932, 5.509025], [0.618492, 4.544949, 5.823869], [6.486738, 0.839939, 7.732628], [7.896674, 2.945509, 23.235634], [6.366461, 1.3189, 21.351946], [0.56973, 4.195362, 21.011201], [7.86144, 2.562062, 19.168272], [-0.866038, 5.429202, 18.826345], [0.578724, 3.757377, 17.023949], [7.935901, 1.298049, 16.61858], [-0.886416, 4.948382, 14.777715], [6.462654, 2.503464, 14.437839], [7.932984, 0.871528, 12.56559], [-0.868506, 3.716785, 12.182982], [6.474372, 2.08487, 10.3167], [0.613129, 4.92079, 9.96448], [-0.85365, 3.309298, 8.073938]]}, "relaxed_by_dft_angstrom": {"symbols": ["Ti", "Ti", "Ti", "Ti", "Ti", "Ti", "Ti", "Ti", "Ti", "Ti", "Ti", "Ti", "Ti", "Ti", "Ti", "Ti", "Ti", "Ti", "Ti", "Ti", "Ti", "Ti", "Ti", "Ti", "Ti", "Ti", "Ti", "Ti", "Ti", "Ti", "Ti", "Ti", "Ti", "Ti", "Ti", "Ti", "Ti", "Ti", "Ti", "Ti", "Ti", "Ti", "Ti", "Ti", "Ti", "Cu", "Ti", "Ti", "Ti", "Ti", "Ti", "Ti", "Ti", "Ti", "Ti", "Ti", "Ti", "Ti", "Ti", "Ti", "Ti", "Ti", "Ti", "Ti", "Ti", "Ti", "Ti", "Ti", "Ti", "Ti", "Ti", "Ti", "Ti", "Ti", "Ti", "Ti", "Ti", "Ti", "Ti", "Ti", "Ti", "Ti", "Ti", "Ti"], "cell": [[8.8053, 0.0, 0.0], [-1.46755, 5.287906, 0.0], [-0.073378, 0.969449, 31.313173]], "positions": [[3.503229, 5.403462, 23.604972], [3.497823, 1.688121, 25.530705], [2.038112, 4.198438, 25.831636], [0.554429, 2.946783, 27.948723], [3.490855, 5.741111, 27.918158], [2.021148, 4.256541, 30.071099], [0.554556, 1.72404, 30.344531], [3.561854, 4.526875, 0.99083], [2.090778, 1.996153, 1.266447], [0.621863, 0.509416, 3.422052], [3.558111, 3.301546, 3.387975], [2.087565, 2.042968, 5.505353], [3.551176, 4.549994, 5.822327], [0.61567, 0.84322, 7.729935], [2.039805, 2.940157, 23.26742], [0.5765, 1.357215, 21.380488], [3.558833, 4.09908, 21.016334], [2.048219, 2.617968, 19.156161], [2.075237, 5.512886, 18.826037], [3.494175, 3.786883, 17.069925], [2.045505, 1.323323, 16.581222], [2.079505, 4.955934, 14.798696], [0.598803, 2.526683, 14.385583], [2.070268, 0.864582, 12.564786], [2.080104, 3.715178, 12.18297], [0.608037, 2.082658, 10.319132], [3.54669, 4.919486, 9.953422], [2.07804, 3.311459, 8.067896], [6.431235, 5.40948, 23.593218], [6.438344, 1.688093, 25.530827], [4.962035, 4.202758, 25.846451], [3.493267, 2.948946, 27.957637], [6.430326, 5.735785, 27.917367], [4.958127, 4.257058, 30.072373], [3.486984, 1.724308, 30.348696], [6.496952, 4.526542, 0.990824], [5.026785, 1.995292, 1.268266], [3.556031, 0.509724, 3.421397], [6.494226, 3.301341, 3.388224], [5.021862, 2.043601, 5.503173], [6.486764, 4.549725, 5.823198], [3.550876, 0.842324, 7.727687], [4.973739, 2.934098, 23.320834], [3.556168, 1.302471, 21.415052], [6.42733, 4.198882, 21.008805], [4.994853, 2.561986, 19.191604], [4.947111, 5.389019, 18.84356], [6.480088, 3.745531, 17.036946], [5.012986, 1.323442, 16.651824], [4.981641, 4.939494, 14.806018], [3.543867, 2.513392, 14.413679], [5.000777, 0.870278, 12.548698], [5.008627, 3.718702, 12.182619], [3.543694, 2.082619, 10.313535], [6.477618, 4.924393, 9.955406], [5.014329, 3.312686, 8.064521], [0.556288, 5.405415, 23.620687], [0.557462, 1.706306, 25.504434], [-0.919866, 4.209501, 25.817617], [6.433718, 2.947059, 27.954296], [0.556631, 5.739894, 27.905683], [-0.910007, 4.255497, 30.073225], [6.424715, 1.725065, 30.348087], [0.625757, 4.527691, 0.99307], [7.962625, 1.99469, 1.267743], [6.492503, 0.509386, 3.422364], [0.623328, 3.30027, 3.388312], [7.958005, 2.044054, 5.506975], [0.616366, 4.549811, 5.822672], [6.485252, 0.844775, 7.726648], [7.896136, 2.935659, 23.249229], [6.371532, 1.300725, 21.355474], [0.561286, 4.188268, 21.036113], [7.867518, 2.563548, 19.1626], [-0.861917, 5.445047, 18.828223], [0.582968, 3.765227, 17.005505], [7.941733, 1.296347, 16.581084], [-0.875739, 4.948134, 14.76988], [6.465326, 2.505545, 14.406859], [7.937072, 0.867885, 12.558772], [-0.868631, 3.716307, 12.171506], [6.472151, 2.08326, 10.313869], [0.613673, 4.922323, 9.957703], [-0.854938, 3.312047, 8.072085]]}}, {"cell": "(10-11) twin boundary with one Cu", "site": "in place of one Ti, 0.0 Å from site 7, with like sites only 2.94 Å apart, 12 neighbours at 2.79–2.94 Å and the next at 4.13", "energy_from_the_grain_eV": -0.016, "k_mesh": [4, 6, 1], "energy_eV": -214492.83995652458, "stress_GPa": [[2.3145, -0.001, -0.0778], [-0.001, 0.1866, 0.2549], [-0.0778, 0.2549, 0.1315]], "total_site_moment_bohr_magnetons": 0.0, "start_made_by": "relaxation in the learned potential PET-MAD", "start_angstrom": {"symbols": ["Ti", "Ti", "Ti", "Ti", "Ti", "Ti", "Ti", "Ti", "Ti", "Ti", "Ti", "Ti", "Ti", "Ti", "Ti", "Ti", "Ti", "Ti", "Ti", "Ti", "Ti", "Ti", "Ti", "Ti", "Ti", "Ti", "Ti", "Ti", "Ti", "Ti", "Ti", "Ti", "Ti", "Ti", "Ti", "Ti", "Ti", "Ti", "Ti", "Ti", "Ti", "Ti", "Ti", "Ti", "Ti", "Ti", "Ti", "Ti", "Ti", "Ti", "Ti", "Ti", "Ti", "Ti", "Ti", "Ti", "Cu", "Ti", "Ti", "Ti", "Ti", "Ti", "Ti", "Ti", "Ti", "Ti", "Ti", "Ti", "Ti", "Ti", "Ti", "Ti", "Ti", "Ti", "Ti", "Ti", "Ti", "Ti", "Ti", "Ti", "Ti", "Ti", "Ti", "Ti"], "cell": [[8.8053, 0.0, 0.0], [-1.46755, 5.287906, 0.0], [-0.073378, 0.969449, 31.313173]], "positions": [[3.444263, 5.42366, 23.613757], [3.465491, 1.753513, 25.463646], [1.951233, 4.204516, 25.784854], [0.554688, 2.975957, 27.906815], [3.482128, 5.760092, 27.859941], [2.031313, 4.263118, 30.048259], [0.542824, 1.738724, 30.329323], [3.555812, 4.529649, 0.970177], [2.091855, 1.995581, 1.252089], [0.621896, 0.505946, 3.399348], [3.555102, 3.297026, 3.37121], [2.086321, 2.038508, 5.48846], [3.553188, 4.546301, 5.803799], [0.61606, 0.837675, 7.716198], [2.001611, 2.909794, 23.316456], [0.553558, 1.336506, 21.526394], [3.521994, 4.159541, 21.072602], [2.037827, 2.523224, 19.273445], [2.045953, 5.37065, 18.891168], [3.517574, 3.741072, 17.019431], [2.064257, 1.298421, 16.655901], [2.060101, 4.948904, 14.777674], [0.603311, 2.503206, 14.411496], [2.069902, 0.867011, 12.542399], [2.074206, 3.709145, 12.176778], [0.608333, 2.080662, 10.300851], [3.546799, 4.915622, 9.949648], [2.081269, 3.307956, 8.050861], [6.447575, 5.471893, 23.604839], [6.425793, 1.737163, 25.483981], [4.963214, 4.237621, 25.815049], [3.476388, 2.969962, 27.908694], [6.429206, 5.766874, 27.86385], [4.95437, 4.271807, 30.032639], [3.497341, 1.736402, 30.322843], [6.495374, 4.529826, 0.970216], [5.024877, 1.999995, 1.240804], [3.560681, 0.505528, 3.400439], [6.486435, 3.297575, 3.372768], [5.023313, 2.036539, 5.492563], [6.486714, 4.547704, 5.803563], [3.551295, 0.838298, 7.715991], [4.994619, 2.986127, 23.292806], [3.52567, 1.311076, 21.506307], [6.436519, 4.178157, 21.051433], [4.972812, 2.52756, 19.227162], [4.988591, 5.398452, 18.850374], [6.462441, 3.740161, 17.023642], [4.988937, 1.299715, 16.63326], [4.999605, 4.94608, 14.78681], [3.531213, 2.504526, 14.412125], [5.00537, 0.867418, 12.548814], [5.008677, 3.710292, 12.180216], [3.544131, 2.08002, 10.301708], [6.482212, 4.914586, 9.949193], [5.016368, 3.308267, 8.052914], [0.574022, 5.413246, 23.654116], [0.606354, 1.686413, 25.47925], [-0.860181, 4.208798, 25.837343], [6.417227, 2.975745, 27.926112], [0.557142, 5.757363, 27.915726], [-0.930093, 4.268608, 30.041351], [6.418369, 1.735064, 30.330375], [0.624543, 4.525621, 0.952152], [7.959837, 1.998658, 1.246914], [6.492788, 0.506968, 3.39816], [0.617606, 3.299906, 3.367434], [7.957125, 2.037804, 5.489192], [0.616936, 4.547453, 5.801247], [6.486425, 0.837894, 7.71799], [7.939922, 3.039096, 23.280791], [6.436337, 1.334084, 21.470518], [0.599885, 4.170925, 21.160815], [7.94292, 2.541294, 19.256752], [-0.868055, 5.384285, 18.884926], [0.590765, 3.740922, 17.013438], [7.936572, 1.301307, 16.642886], [-0.870548, 4.947973, 14.782566], [6.472859, 2.505109, 14.412509], [7.940615, 0.865777, 12.547382], [-0.859972, 3.708601, 12.179165], [6.479178, 2.079972, 10.303256], [0.61115, 4.914883, 9.946618], [-0.853836, 3.308479, 8.051]]}, "relaxed_by_dft_angstrom": {"symbols": ["Ti", "Ti", "Ti", "Ti", "Ti", "Ti", "Ti", "Ti", "Ti", "Ti", "Ti", "Ti", "Ti", "Ti", "Ti", "Ti", "Ti", "Ti", "Ti", "Ti", "Ti", "Ti", "Ti", "Ti", "Ti", "Ti", "Ti", "Ti", "Ti", "Ti", "Ti", "Ti", "Ti", "Ti", "Ti", "Ti", "Ti", "Ti", "Ti", "Ti", "Ti", "Ti", "Ti", "Ti", "Ti", "Ti", "Ti", "Ti", "Ti", "Ti", "Ti", "Ti", "Ti", "Ti", "Ti", "Ti", "Cu", "Ti", "Ti", "Ti", "Ti", "Ti", "Ti", "Ti", "Ti", "Ti", "Ti", "Ti", "Ti", "Ti", "Ti", "Ti", "Ti", "Ti", "Ti", "Ti", "Ti", "Ti", "Ti", "Ti", "Ti", "Ti", "Ti", "Ti"], "cell": [[8.8053, 0.0, 0.0], [-1.46755, 5.287906, 0.0], [-0.073378, 0.969449, 31.313173]], "positions": [[3.434523, 5.424382, 23.600171], [3.485315, 1.735979, 25.488061], [1.960987, 4.179133, 25.787066], [0.561204, 2.959631, 27.923799], [3.475314, 5.74832, 27.87483], [2.030939, 4.259043, 30.064824], [0.544737, 1.737628, 30.328605], [3.553902, 4.534355, 0.980418], [2.089307, 1.997166, 1.25865], [0.617572, 0.513056, 3.407976], [3.555778, 3.304482, 3.376073], [2.084665, 2.046514, 5.490254], [3.550135, 4.554402, 5.807959], [0.613435, 0.846651, 7.714446], [2.008199, 2.896392, 23.319652], [0.544358, 1.362105, 21.512967], [3.527857, 4.158942, 21.036543], [2.03471, 2.516602, 19.255176], [2.050768, 5.363112, 18.865783], [3.524055, 3.736449, 17.012357], [2.063795, 1.298864, 16.635943], [2.057545, 4.94524, 14.770909], [0.599526, 2.501614, 14.400329], [2.068238, 0.870518, 12.536949], [2.07183, 3.714737, 12.170293], [0.605214, 2.086065, 10.300119], [3.545027, 4.922892, 9.946561], [2.078602, 3.315658, 8.053408], [6.449077, 5.483852, 23.596677], [6.424987, 1.717518, 25.501438], [4.972974, 4.234505, 25.830293], [3.477763, 2.961158, 27.918817], [6.428529, 5.75265, 27.908551], [4.95186, 4.269786, 30.041431], [3.497156, 1.731081, 30.326708], [6.498008, 4.531117, 0.975007], [5.021193, 2.007177, 1.246405], [3.556562, 0.513982, 3.407929], [6.487621, 3.306716, 3.375335], [5.020503, 2.046196, 5.493622], [6.483471, 4.555474, 5.807724], [3.549036, 0.846074, 7.715323], [5.00115, 2.995589, 23.302549], [3.542199, 1.328318, 21.478234], [6.437759, 4.174372, 21.039476], [4.983289, 2.525437, 19.213833], [4.994702, 5.39111, 18.83742], [6.462915, 3.730343, 17.01733], [4.988643, 1.29468, 16.622215], [4.999936, 4.946079, 14.778065], [3.531489, 2.506248, 14.403743], [5.003776, 0.869515, 12.545563], [5.006972, 3.712541, 12.173829], [3.540716, 2.085907, 10.300878], [6.480027, 4.921861, 9.944231], [5.012779, 3.316113, 8.054629], [0.581901, 5.40408, 23.654569], [0.605151, 1.644777, 25.491832], [-0.873936, 4.187356, 25.866193], [6.417291, 2.95643, 27.940125], [0.560892, 5.742823, 27.952072], [-0.925534, 4.26634, 30.057829], [6.415985, 1.734347, 30.342034], [0.622836, 4.528467, 0.962904], [7.960405, 2.002429, 1.253721], [6.487199, 0.515094, 3.404139], [0.619368, 3.307123, 3.371698], [7.95426, 2.047403, 5.48969], [0.614582, 4.554066, 5.807354], [6.483449, 0.846146, 7.716636], [7.932305, 3.054551, 23.294679], [6.440219, 1.335658, 21.457039], [0.608141, 4.185655, 21.129373], [7.944556, 2.540273, 19.248479], [-0.87088, 5.37567, 18.869983], [0.587976, 3.738795, 16.999098], [7.939811, 1.294324, 16.636689], [-0.869439, 4.945966, 14.772053], [6.473307, 2.506273, 14.404266], [7.937045, 0.867843, 12.540223], [-0.861961, 3.712175, 12.171648], [6.476181, 2.086361, 10.301408], [0.608525, 4.92216, 9.942665], [-0.857763, 3.315931, 8.052197]]}}, {"cell": "clean Σ7(0001) twist boundary", "k_mesh": [5, 5, 1], "energy_eV": -210364.32520815844, "stress_GPa": [[0.4088, 0.0046, 0.0438], [0.0046, 0.4026, -0.0083], [0.0438, -0.0083, -0.0734]], "total_site_moment_bohr_magnetons": 0.0, "start_made_by": "relaxation in the learned potential PET-MAD", "start_angstrom": {"symbols": ["Ti", "Ti", "Ti", "Ti", "Ti", "Ti", "Ti", "Ti", "Ti", "Ti", "Ti", "Ti", "Ti", "Ti", "Ti", "Ti", "Ti", "Ti", "Ti", "Ti", "Ti", "Ti", "Ti", "Ti", "Ti", "Ti", "Ti", "Ti", "Ti", "Ti", "Ti", "Ti", "Ti", "Ti", "Ti", "Ti", "Ti", "Ti", "Ti", "Ti", "Ti", "Ti", "Ti", "Ti", "Ti", "Ti", "Ti", "Ti", "Ti", "Ti", "Ti", "Ti", "Ti", "Ti", "Ti", "Ti", "Ti", "Ti", "Ti", "Ti", "Ti", "Ti", "Ti", "Ti", "Ti", "Ti", "Ti", "Ti", "Ti", "Ti", "Ti", "Ti", "Ti", "Ti", "Ti", "Ti", "Ti", "Ti", "Ti", "Ti", "Ti", "Ti", "Ti", "Ti"], "cell": [[7.33775, 2.541871, 0.0], [1.46755, 7.625613, 0.0], [-0.807153, 4.109358, 27.962689]], "positions": [[0.026623, 4.550749, 22.176398], [5.825414, 6.242931, 24.492771], [1.443164, 7.153359, 22.154396], [-0.039264, 6.23098, 24.472934], [2.839313, 9.519885, 22.172895], [1.373653, 8.772107, 24.494245], [2.772875, 4.527202, 22.146873], [2.87773, 11.276286, 24.491378], [4.385766, 6.988224, 22.151148], [2.867953, 6.221687, 24.470263], [5.801226, 9.612466, 22.259482], [4.328165, 8.735731, 24.47146], [7.204472, 12.22364, 22.175711], [5.783534, 11.327519, 24.471704], [-0.05712, 4.52746, 26.816563], [8.087363, 9.731562, 1.180415], [1.414667, 7.071048, 26.822029], [0.752149, 2.10999, 1.174958], [2.874695, 9.606024, 26.821847], [2.220345, 4.650887, 1.187647], [4.339095, 12.153985, 26.8162], [3.68633, 7.198532, 1.180938], [4.343913, 7.060491, 26.81604], [3.691148, 2.105037, 1.180778], [5.809898, 9.608135, 26.809331], [5.155548, 4.652999, 1.175131], [7.278094, 12.149033, 26.82202], [6.615577, 7.187975, 1.174949], [2.20483, 8.016091, 3.504207], [8.003621, 9.708273, 5.82058], [2.246709, 2.931503, 3.525274], [0.825771, 2.035382, 5.821267], [3.702078, 5.523291, 3.525518], [2.229017, 4.646557, 5.737496], [5.16229, 8.037336, 3.526715], [3.644477, 7.270799, 5.84583], [5.152513, 2.982736, 3.5056], [5.257368, 9.73182, 5.850105], [6.65659, 5.486916, 3.502733], [5.19093, 4.739137, 5.824083], [8.069507, 8.028043, 3.524044], [6.587079, 7.105664, 5.842582], [1.187914, 5.883676, 19.805427], [6.852117, 8.249996, 17.506863], [4.00826, 4.930708, 19.802612], [2.271343, 4.645324, 17.484077], [0.864103, 8.848567, 19.831449], [6.462654, 11.196822, 17.506618], [3.422934, 7.851151, 19.801925], [1.804136, 7.528878, 17.486944], [6.150036, 6.64869, 19.827175], [4.536603, 6.490963, 17.485551], [3.073543, 10.793614, 19.823926], [-0.062819, 2.831692, 17.508059], [5.809677, 9.610839, 19.71884], [4.107738, 9.386911, 17.505388], [1.18703, 5.976793, 15.156475], [6.843214, 8.282229, 12.840503], [3.912207, 4.888755, 15.156302], [2.230226, 4.648986, 12.827987], [8.110665, 11.428146, 15.162122], [6.428339, 11.178031, 12.840684], [3.492051, 7.798444, 15.161759], [1.814521, 7.558761, 12.834696], [6.215722, 6.700261, 15.162282], [4.538192, 6.460579, 12.835219], [1.601905, 3.080992, 15.156294], [-0.080422, 2.830876, 12.834856], [5.800017, 9.610037, 15.168991], [4.118037, 9.370268, 12.840676], [1.178126, 6.009026, 10.490115], [6.842329, 8.375347, 8.191551], [3.922505, 4.872112, 10.49159], [2.220566, 4.648183, 8.278138], [8.093062, 11.42733, 10.488919], [4.9567, 3.465408, 8.173052], [3.493641, 7.768059, 10.511427], [1.880207, 7.610332, 8.169803], [6.226108, 6.730145, 10.510034], [4.607309, 6.407872, 8.195053], [1.567589, 3.0622, 10.49036], [7.16614, 5.410455, 8.165529], [5.7589, 9.613698, 10.512901], [4.021983, 9.328314, 8.194366]]}, "relaxed_by_dft_angstrom": {"symbols": ["Ti", "Ti", "Ti", "Ti", "Ti", "Ti", "Ti", "Ti", "Ti", "Ti", "Ti", "Ti", "Ti", "Ti", "Ti", "Ti", "Ti", "Ti", "Ti", "Ti", "Ti", "Ti", "Ti", "Ti", "Ti", "Ti", "Ti", "Ti", "Ti", "Ti", "Ti", "Ti", "Ti", "Ti", "Ti", "Ti", "Ti", "Ti", "Ti", "Ti", "Ti", "Ti", "Ti", "Ti", "Ti", "Ti", "Ti", "Ti", "Ti", "Ti", "Ti", "Ti", "Ti", "Ti", "Ti", "Ti", "Ti", "Ti", "Ti", "Ti", "Ti", "Ti", "Ti", "Ti", "Ti", "Ti", "Ti", "Ti", "Ti", "Ti", "Ti", "Ti", "Ti", "Ti", "Ti", "Ti", "Ti", "Ti", "Ti", "Ti", "Ti", "Ti", "Ti", "Ti"], "cell": [[7.33775, 2.541871, 0.0], [1.46755, 7.625613, 0.0], [-0.807153, 4.109358, 27.962689]], "positions": [[0.007538, 4.531087, 22.194856], [5.830472, 6.239214, 24.503041], [1.451933, 7.139139, 22.212168], [-0.025719, 6.205534, 24.46635], [2.840224, 9.545436, 22.193443], [1.378052, 8.770845, 24.504069], [2.784829, 4.533236, 22.210653], [2.882158, 11.272352, 24.502992], [4.376082, 6.989799, 22.211891], [2.869798, 6.218972, 24.490351], [5.806058, 9.609981, 22.290383], [4.308313, 8.737464, 24.465899], [7.233891, 12.211301, 22.194242], [5.804477, 11.345759, 24.466899], [-0.050602, 4.526741, 26.825124], [8.080845, 9.732282, 1.171854], [1.408092, 7.073894, 26.839852], [0.749481, 2.105907, 1.159146], [2.868053, 9.599207, 26.83786], [2.221505, 4.652288, 1.194995], [4.342495, 12.149384, 26.834923], [3.684075, 7.195319, 1.170644], [4.346168, 7.063703, 26.826334], [3.687748, 2.109639, 1.162055], [5.808738, 9.606734, 26.801983], [5.16219, 4.659815, 1.159118], [7.280762, 12.153115, 26.837832], [6.622151, 7.185128, 1.157126], [2.199771, 8.019809, 3.493937], [8.022705, 9.727936, 5.802122], [2.225766, 2.913264, 3.530079], [0.796352, 2.047722, 5.802736], [3.72193, 5.521559, 3.531079], [2.224185, 4.649041, 5.706595], [5.160445, 8.040051, 3.506627], [3.654161, 7.269223, 5.785087], [5.148085, 2.986671, 3.493986], [5.245414, 9.725786, 5.786325], [6.652191, 5.488178, 3.492909], [5.190019, 4.713587, 5.803535], [8.055962, 8.053489, 3.530628], [6.578311, 7.119883, 5.78481], [1.196551, 5.907739, 19.784879], [6.871194, 8.244237, 17.512423], [3.976363, 4.930169, 19.78408], [2.26679, 4.645786, 17.474254], [0.855242, 8.858607, 19.767669], [6.449977, 11.221532, 17.511423], [3.433357, 7.825809, 19.783466], [1.798564, 7.526868, 17.47533], [6.159613, 6.646559, 19.766432], [4.530526, 6.489388, 17.475281], [3.060123, 10.783664, 19.766154], [-0.06554, 2.829856, 17.487971], [5.804268, 9.610326, 19.68794], [4.085717, 9.368309, 17.511972], [1.190667, 5.967999, 15.140462], [6.839576, 8.291023, 12.856516], [3.911244, 4.893536, 15.140491], [2.229669, 4.650717, 12.820639], [8.1058, 11.425136, 15.143399], [6.421177, 11.177827, 12.858508], [3.485732, 7.800195, 15.153199], [1.815423, 7.554941, 12.844989], [6.21482, 6.704081, 15.151989], [4.544511, 6.458828, 12.843779], [1.609066, 3.081195, 15.13847], [-0.075557, 2.833887, 12.853579], [5.800575, 9.608305, 15.176339], [4.118999, 9.365486, 12.856487], [1.159049, 6.014785, 10.484555], [6.833692, 8.351283, 8.212099], [3.944527, 4.890713, 10.485006], [2.225975, 4.648697, 8.309038], [8.095783, 11.429166, 10.509007], [4.970121, 3.475358, 8.230824], [3.499718, 7.769634, 10.521697], [1.87063, 7.612464, 8.230546], [6.23168, 6.732154, 10.521648], [4.596886, 6.433213, 8.213512], [1.580266, 3.03749, 10.485555], [7.175001, 5.400415, 8.229309], [5.763454, 9.613237, 10.522724], [4.05388, 9.328853, 8.212898]]}}, {"cell": "Σ7(0001) twist boundary with one Cu", "site": "in place of one Ti, 0.1 Å from site 2, with like sites only 2.93 Å apart, 12 neighbours at 2.57–3.15 Å and the next at 3.94", "energy_from_the_grain_eV": -0.117, "k_mesh": [5, 5, 1], "energy_eV": -214491.1275273253, "stress_GPa": [[0.847, 0.1276, 0.0135], [0.1276, 1.0546, 0.0924], [0.0135, 0.0924, 0.427]], "total_site_moment_bohr_magnetons": 0.0, "start_made_by": "relaxation in the learned potential PET-MAD", "start_angstrom": {"symbols": ["Ti", "Ti", "Ti", "Ti", "Ti", "Ti", "Ti", "Ti", "Ti", "Ti", "Ti", "Ti", "Ti", "Ti", "Ti", "Ti", "Ti", "Ti", "Ti", "Ti", "Ti", "Ti", "Ti", "Ti", "Ti", "Ti", "Ti", "Ti", "Ti", "Ti", "Ti", "Ti", "Ti", "Ti", "Ti", "Ti", "Ti", "Ti", "Ti", "Ti", "Ti", "Ti", "Ti", "Ti", "Ti", "Ti", "Ti", "Ti", "Ti", "Ti", "Ti", "Ti", "Ti", "Ti", "Ti", "Ti", "Ti", "Ti", "Ti", "Ti", "Ti", "Ti", "Ti", "Ti", "Ti", "Ti", "Ti", "Ti", "Ti", "Ti", "Ti", "Ti", "Ti", "Ti", "Ti", "Cu", "Ti", "Ti", "Ti", "Ti", "Ti", "Ti", "Ti", "Ti"], "cell": [[7.33775, 2.541871, 0.0], [1.46755, 7.625613, 0.0], [-0.807153, 4.109358, 27.962689]], "positions": [[-0.002976, 4.524366, 22.202971], [5.809921, 6.227547, 24.511702], [1.437392, 7.130083, 22.228599], [-0.046152, 6.193932, 24.47861], [2.825423, 9.538507, 22.191036], [1.361324, 8.76172, 24.518689], [2.778039, 4.523248, 22.214821], [2.864713, 11.260989, 24.514083], [4.365328, 6.972956, 22.205527], [2.852152, 6.206257, 24.502318], [5.791009, 9.598577, 22.296201], [4.287988, 8.723725, 24.475843], [7.220651, 12.19907, 22.203981], [5.786522, 11.329588, 24.480988], [-0.071794, 4.504363, 26.84078], [8.045164, 9.706876, 1.188819], [1.383654, 7.053563, 26.855889], [0.716644, 2.081408, 1.183841], [2.849493, 9.58016, 26.854954], [2.198091, 4.638429, 1.214422], [4.323493, 12.131947, 26.853333], [3.659348, 7.168522, 1.188777], [4.322226, 7.049034, 26.844485], [3.66258, 2.089522, 1.178645], [5.784183, 9.584924, 26.82413], [5.137278, 4.636769, 1.203542], [7.256526, 12.133541, 26.854838], [6.601041, 7.150337, 1.187967], [2.18319, 7.976972, 3.503032], [8.032552, 9.720518, 5.791046], [2.188325, 2.878922, 3.534387], [0.803137, 2.024595, 5.82014], [3.711121, 5.47026, 3.579785], [2.136639, 4.613131, 5.699304], [5.129039, 8.016967, 3.526085], [3.634617, 7.192707, 5.781009], [5.12214, 2.968663, 3.556748], [5.222268, 9.667793, 5.765821], [6.599631, 5.444692, 3.556577], [5.153196, 4.613713, 6.019135], [8.015311, 8.021536, 3.549712], [6.516161, 7.090012, 5.857919], [1.217483, 5.914236, 19.785317], [6.891399, 8.257894, 17.506963], [3.990349, 4.939374, 19.785182], [2.28598, 4.659362, 17.466018], [0.87608, 8.869343, 19.776154], [6.469017, 11.237196, 17.500656], [3.452542, 7.839548, 19.771062], [1.816158, 7.543651, 17.470122], [6.177215, 6.653095, 19.758637], [4.547483, 6.502575, 17.464599], [3.084021, 10.783222, 19.756284], [-0.047648, 2.843186, 17.480006], [5.827631, 9.619881, 19.683913], [4.108953, 9.382255, 17.500837], [1.220862, 5.988359, 15.129318], [6.877074, 8.32249, 12.848812], [3.93889, 4.91494, 15.122545], [2.275107, 4.671327, 12.802141], [8.131193, 11.447537, 15.131617], [6.446822, 11.214286, 12.79501], [3.510469, 7.819011, 15.135025], [1.839384, 7.597917, 12.82569], [6.234356, 6.728576, 15.136432], [4.557996, 6.481519, 12.808997], [1.631267, 3.103808, 15.122689], [-0.052273, 2.859223, 12.832914], [5.830214, 9.634628, 15.166182], [4.156273, 9.382635, 12.847972], [1.236104, 6.023595, 10.485943], [6.921048, 8.448919, 8.226189], [4.014954, 4.888822, 10.415501], [2.284856, 4.670598, 8.273674], [8.079622, 11.452305, 10.482069], [4.970601, 3.462079, 8.291938], [3.520891, 7.822452, 10.488737], [1.88121, 7.635199, 8.233771], [6.276113, 6.799132, 10.522564], [4.65991, 6.555436, 8.219086], [1.597821, 3.061919, 10.475864], [7.183249, 5.430663, 8.22277], [5.806628, 9.658009, 10.530157], [4.088999, 9.423965, 8.2351]]}, "relaxed_by_dft_angstrom": {"symbols": ["Ti", "Ti", "Ti", "Ti", "Ti", "Ti", "Ti", "Ti", "Ti", "Ti", "Ti", "Ti", "Ti", "Ti", "Ti", "Ti", "Ti", "Ti", "Ti", "Ti", "Ti", "Ti", "Ti", "Ti", "Ti", "Ti", "Ti", "Ti", "Ti", "Ti", "Ti", "Ti", "Ti", "Ti", "Ti", "Ti", "Ti", "Ti", "Ti", "Ti", "Ti", "Ti", "Ti", "Ti", "Ti", "Ti", "Ti", "Ti", "Ti", "Ti", "Ti", "Ti", "Ti", "Ti", "Ti", "Ti", "Ti", "Ti", "Ti", "Ti", "Ti", "Ti", "Ti", "Ti", "Ti", "Ti", "Ti", "Ti", "Ti", "Ti", "Ti", "Ti", "Ti", "Ti", "Ti", "Cu", "Ti", "Ti", "Ti", "Ti", "Ti", "Ti", "Ti", "Ti"], "cell": [[7.33775, 2.541871, 0.0], [1.46755, 7.625613, 0.0], [-0.807153, 4.109358, 27.962689]], "positions": [[-0.006103, 4.514923, 22.199481], [5.813978, 6.221133, 24.509556], [1.437019, 7.121737, 22.229803], [-0.042896, 6.187418, 24.476928], [2.825643, 9.533893, 22.192821], [1.364495, 8.753815, 24.515425], [2.777451, 4.517161, 22.215246], [2.867298, 11.256227, 24.51083], [4.359785, 6.969595, 22.213036], [2.856895, 6.199821, 24.495823], [5.78833, 9.58936, 22.296555], [4.292236, 8.719563, 24.477704], [7.216979, 12.189058, 22.204402], [5.787829, 11.32201, 24.480866], [-0.063306, 4.503238, 26.842441], [8.059921, 9.720681, 1.187599], [1.392782, 7.05452, 26.858382], [0.726621, 2.088629, 1.175764], [2.856889, 9.582647, 26.855649], [2.209752, 4.651626, 1.205794], [4.328738, 12.130389, 26.85203], [3.672533, 7.176908, 1.196108], [4.330756, 7.049224, 26.846708], [3.685509, 2.091215, 1.175389], [5.791265, 9.584879, 26.826884], [5.14089, 4.640757, 1.193475], [7.261278, 12.134576, 26.854099], [6.606817, 7.158542, 1.188141], [2.201826, 7.994846, 3.519695], [8.014432, 9.755432, 5.812934], [2.213571, 2.929061, 3.51216], [0.826742, 2.074507, 5.780537], [3.713376, 5.510954, 3.586085], [2.132823, 4.671593, 5.707861], [5.138981, 8.026725, 3.544263], [3.629447, 7.270724, 5.848626], [5.152468, 2.991487, 3.561032], [5.193004, 9.746937, 5.766203], [6.626407, 5.488224, 3.543679], [5.161626, 4.68093, 5.934413], [8.016812, 8.044293, 3.547762], [6.520731, 7.127305, 5.869179], [1.214009, 5.922269, 19.786364], [6.891095, 8.264384, 17.50622], [3.989675, 4.943205, 19.786687], [2.286242, 4.662885, 17.470551], [0.873478, 8.877072, 19.771014], [6.470093, 11.235437, 17.502795], [3.456252, 7.84523, 19.781256], [1.820289, 7.547084, 17.476826], [6.179133, 6.663402, 19.755296], [4.550952, 6.502732, 17.469059], [3.07869, 10.791414, 19.763656], [-0.046795, 2.847201, 17.486769], [5.825818, 9.629029, 19.689741], [4.113427, 9.386654, 17.504337], [1.223092, 5.986209, 15.134987], [6.86413, 8.309069, 12.851267], [3.941583, 4.904638, 15.124849], [2.268086, 4.64921, 12.815372], [8.125048, 11.44118, 15.132636], [6.456709, 11.204672, 12.779062], [3.513431, 7.815527, 15.14738], [1.841306, 7.597954, 12.832344], [6.233138, 6.724217, 15.135215], [4.546218, 6.459728, 12.81541], [1.62878, 3.092975, 15.130506], [-0.053779, 2.843883, 12.835585], [5.83151, 9.637195, 15.161272], [4.167113, 9.377875, 12.839877], [1.232467, 5.997442, 10.533842], [6.914396, 8.406076, 8.24014], [3.977933, 4.850613, 10.439298], [2.217278, 4.632299, 8.288395], [8.077843, 11.433579, 10.473649], [4.949541, 3.457103, 8.183001], [3.534901, 7.794571, 10.513462], [1.87733, 7.573484, 8.251992], [6.271513, 6.751975, 10.529287], [4.64746, 6.463949, 8.223846], [1.57204, 3.014582, 10.491096], [7.146473, 5.4053, 8.183081], [5.810596, 9.643842, 10.511691], [4.062765, 9.380904, 8.19447]]}}, {"cell": "Σ7(0001) twist boundary with one Cu", "site": "in place of one Ti, 0.0 Å from site 6, with like sites only 2.92 Å apart, 12 neighbours at 2.69–3.02 Å and the next at 4.12", "energy_from_the_grain_eV": -0.026, "k_mesh": [5, 5, 1], "energy_eV": -214491.03559850797, "stress_GPa": [[0.864, -0.0039, -0.079], [-0.0039, 1.004, 0.1707], [-0.079, 0.1707, 0.4664]], "total_site_moment_bohr_magnetons": 0.0, "start_made_by": "relaxation in the learned potential PET-MAD", "start_angstrom": {"symbols": ["Ti", "Ti", "Ti", "Ti", "Ti", "Ti", "Ti", "Cu", "Ti", "Ti", "Ti", "Ti", "Ti", "Ti", "Ti", "Ti", "Ti", "Ti", "Ti", "Ti", "Ti", "Ti", "Ti", "Ti", "Ti", "Ti", "Ti", "Ti", "Ti", "Ti", "Ti", "Ti", "Ti", "Ti", "Ti", "Ti", "Ti", "Ti", "Ti", "Ti", "Ti", "Ti", "Ti", "Ti", "Ti", "Ti", "Ti", "Ti", "Ti", "Ti", "Ti", "Ti", "Ti", "Ti", "Ti", "Ti", "Ti", "Ti", "Ti", "Ti", "Ti", "Ti", "Ti", "Ti", "Ti", "Ti", "Ti", "Ti", "Ti", "Ti", "Ti", "Ti", "Ti", "Ti", "Ti", "Ti", "Ti", "Ti", "Ti", "Ti", "Ti", "Ti", "Ti", "Ti"], "cell": [[7.33775, 2.541871, 0.0], [1.46755, 7.625613, 0.0], [-0.807153, 4.109358, 27.962689]], "positions": [[0.049521, 4.371799, 22.215626], [5.885683, 6.121198, 24.499355], [1.535759, 7.100347, 22.210629], [0.099592, 6.129049, 24.471839], [2.937065, 9.514592, 22.281938], [1.400563, 8.764038, 24.505914], [2.783879, 4.406477, 22.384696], [2.910182, 11.235618, 24.530311], [4.410516, 6.924619, 22.210398], [2.886142, 6.224687, 24.508931], [5.919158, 9.479273, 22.286303], [4.426344, 8.731555, 24.482863], [7.210586, 12.118874, 22.228527], [5.843738, 11.211089, 24.493105], [0.01953, 4.448751, 26.786567], [8.120417, 9.721067, 1.149493], [1.462215, 7.067621, 26.832785], [0.797192, 2.066527, 1.145749], [2.925378, 9.601233, 26.785206], [2.259207, 4.631578, 1.173455], [4.327834, 12.087755, 26.767942], [3.720687, 7.159559, 1.101122], [4.391374, 7.020946, 26.792577], [3.737378, 2.059494, 1.137874], [5.885969, 9.526234, 26.808175], [5.178337, 4.618713, 1.138098], [7.283043, 12.10902, 26.840967], [6.640277, 7.149724, 1.13543], [2.228699, 7.993775, 3.476915], [8.045099, 9.697252, 5.778942], [2.25683, 2.886614, 3.514015], [0.810579, 2.030252, 5.799322], [3.750114, 5.497019, 3.5163], [2.251457, 4.621228, 5.693592], [5.185171, 8.013719, 3.488651], [3.672948, 7.247385, 5.760155], [5.171706, 2.957246, 3.483051], [5.268853, 9.698791, 5.795814], [6.678256, 5.456509, 3.475329], [5.216927, 4.69213, 5.798363], [8.084363, 8.021964, 3.508393], [6.606967, 7.105714, 5.764594], [1.11749, 5.946038, 19.782692], [6.814897, 8.318668, 17.519484], [3.895999, 5.012971, 19.864174], [2.219076, 4.68706, 17.521167], [0.820712, 8.93071, 19.775444], [6.405503, 11.300787, 17.539515], [3.398882, 7.885059, 19.830968], [1.750657, 7.580966, 17.500173], [6.115557, 6.752241, 19.746117], [4.472195, 6.538389, 17.487522], [2.99895, 10.842193, 19.903273], [-0.096551, 2.886171, 17.515019], [5.751871, 9.701348, 19.694558], [4.036434, 9.422024, 17.533681], [1.157054, 6.014928, 15.153935], [6.810007, 8.33114, 12.867109], [3.868418, 4.94768, 15.162243], [2.198724, 4.691446, 12.834816], [8.067418, 11.47611, 15.161493], [6.391501, 11.221859, 12.871842], [3.450066, 7.856942, 15.171731], [1.783262, 7.594047, 12.856114], [6.173813, 6.751923, 15.162932], [4.51337, 6.502097, 12.85455], [1.573196, 3.132639, 15.166069], [-0.104839, 2.873936, 12.867049], [5.761746, 9.665598, 15.188477], [4.08711, 9.407653, 12.867603], [1.135362, 6.05112, 10.485668], [6.813462, 8.369065, 8.201331], [3.920632, 4.925168, 10.489112], [2.207414, 4.681192, 8.306798], [8.077522, 11.461123, 10.513819], [4.951694, 3.497669, 8.24762], [3.476128, 7.802664, 10.522982], [1.860428, 7.643319, 8.217157], [6.210197, 6.763276, 10.524618], [4.587746, 6.454947, 8.213461], [1.560869, 3.077598, 10.493373], [7.169751, 5.419835, 8.226028], [5.743498, 9.642886, 10.532327], [4.040124, 9.361075, 8.2216]]}, "relaxed_by_dft_angstrom": {"symbols": ["Ti", "Ti", "Ti", "Ti", "Ti", "Ti", "Ti", "Cu", "Ti", "Ti", "Ti", "Ti", "Ti", "Ti", "Ti", "Ti", "Ti", "Ti", "Ti", "Ti", "Ti", "Ti", "Ti", "Ti", "Ti", "Ti", "Ti", "Ti", "Ti", "Ti", "Ti", "Ti", "Ti", "Ti", "Ti", "Ti", "Ti", "Ti", "Ti", "Ti", "Ti", "Ti", "Ti", "Ti", "Ti", "Ti", "Ti", "Ti", "Ti", "Ti", "Ti", "Ti", "Ti", "Ti", "Ti", "Ti", "Ti", "Ti", "Ti", "Ti", "Ti", "Ti", "Ti", "Ti", "Ti", "Ti", "Ti", "Ti", "Ti", "Ti", "Ti", "Ti", "Ti", "Ti", "Ti", "Ti", "Ti", "Ti", "Ti", "Ti", "Ti", "Ti", "Ti", "Ti"], "cell": [[7.33775, 2.541871, 0.0], [1.46755, 7.625613, 0.0], [-0.807153, 4.109358, 27.962689]], "positions": [[0.048932, 4.380921, 22.196556], [5.874231, 6.116202, 24.503022], [1.532458, 7.096064, 22.202346], [0.100217, 6.135906, 24.47077], [2.946976, 9.500729, 22.29542], [1.392891, 8.752977, 24.501998], [2.791981, 4.417085, 22.347664], [2.901138, 11.232955, 24.52731], [4.41868, 6.931443, 22.185076], [2.898269, 6.244512, 24.501384], [5.911679, 9.494347, 22.26305], [4.458166, 8.722207, 24.482057], [7.210738, 12.130753, 22.191045], [5.852284, 11.190748, 24.488048], [0.014113, 4.452302, 26.776457], [8.122098, 9.721342, 1.154102], [1.453954, 7.052802, 26.860454], [0.792957, 2.054129, 1.153742], [2.917158, 9.58805, 26.785969], [2.259255, 4.624309, 1.169857], [4.337487, 12.080443, 26.757636], [3.719605, 7.15277, 1.096038], [4.390457, 7.023185, 26.804719], [3.738555, 2.046089, 1.136437], [5.879093, 9.522766, 26.830445], [5.166116, 4.610672, 1.142372], [7.281507, 12.106698, 26.858295], [6.637174, 7.147546, 1.137374], [2.230598, 7.989727, 3.481885], [8.049417, 9.692654, 5.78686], [2.256981, 2.886623, 3.518968], [0.813941, 2.027339, 5.803609], [3.746656, 5.492933, 3.520302], [2.250712, 4.619482, 5.700141], [5.184147, 8.01367, 3.495688], [3.679604, 7.245366, 5.761437], [5.171102, 2.953675, 3.49598], [5.268178, 9.697041, 5.790369], [6.675491, 5.452077, 3.480416], [5.214889, 4.687638, 5.801899], [8.08343, 8.019215, 3.513959], [6.609991, 7.102697, 5.768211], [1.112307, 5.953976, 19.792976], [6.81471, 8.324052, 17.51134], [3.902513, 5.023556, 19.86941], [2.215419, 4.681354, 17.534822], [0.8129, 8.934258, 19.765059], [6.407407, 11.311032, 17.529879], [3.39882, 7.891241, 19.808344], [1.751936, 7.575578, 17.500364], [6.110689, 6.748156, 19.744528], [4.470877, 6.540468, 17.482427], [3.002967, 10.842323, 19.924005], [-0.073634, 2.886856, 17.521293], [5.749736, 9.711334, 19.690097], [4.037224, 9.433749, 17.537867], [1.16126, 6.011715, 15.159566], [6.810091, 8.328997, 12.868132], [3.864816, 4.944898, 15.16327], [2.199245, 4.692821, 12.840943], [8.072217, 11.473379, 15.160178], [6.394252, 11.223771, 12.87216], [3.453089, 7.857549, 15.166534], [1.78414, 7.593337, 12.857884], [6.174272, 6.744258, 15.166399], [4.516025, 6.504614, 12.853662], [1.574901, 3.130664, 15.173783], [-0.103051, 2.876312, 12.867624], [5.761158, 9.666766, 15.184573], [4.087158, 9.410636, 12.869034], [1.134533, 6.050635, 10.489819], [6.811119, 8.376327, 8.198262], [3.917924, 4.925965, 10.49111], [2.20388, 4.685679, 8.307952], [8.08075, 11.464259, 10.509752], [4.9513, 3.509701, 8.24879], [3.472726, 7.805425, 10.520654], [1.852072, 7.649194, 8.22207], [6.207588, 6.765264, 10.521135], [4.579095, 6.461928, 8.213782], [1.559265, 3.081055, 10.496436], [7.166795, 5.427244, 8.22635], [5.743704, 9.64458, 10.5314], [4.035378, 9.3696, 8.221921]]}}, {"cell": "Σ7(0001) twist boundary with one Cu", "site": "in place of one Ti, 0.7 Å from site 1, with like sites only 2.60 Å apart, 12 neighbours at 2.53–3.32 Å and the next at 3.83", "energy_from_the_grain_eV": 0.027, "k_mesh": [5, 5, 1], "energy_eV": -214490.98728494937, "stress_GPa": [[0.8797, 0.1307, -0.0747], [0.1307, 0.9462, -0.7198], [-0.0747, -0.7198, 0.283]], "total_site_moment_bohr_magnetons": 0.0, "start_made_by": "relaxation in the learned potential PET-MAD", "start_angstrom": {"symbols": ["Ti", "Ti", "Ti", "Ti", "Ti", "Ti", "Ti", "Ti", "Ti", "Ti", "Ti", "Ti", "Ti", "Ti", "Ti", "Ti", "Ti", "Ti", "Ti", "Ti", "Ti", "Ti", "Ti", "Ti", "Ti", "Ti", "Ti", "Ti", "Ti", "Ti", "Ti", "Ti", "Ti", "Ti", "Ti", "Ti", "Ti", "Ti", "Ti", "Ti", "Ti", "Ti", "Ti", "Ti", "Ti", "Ti", "Ti", "Ti", "Ti", "Ti", "Ti", "Ti", "Ti", "Ti", "Ti", "Ti", "Ti", "Ti", "Ti", "Ti", "Ti", "Ti", "Ti", "Ti", "Ti", "Ti", "Ti", "Ti", "Ti", "Ti", "Ti", "Ti", "Ti", "Cu", "Ti", "Ti", "Ti", "Ti", "Ti", "Ti", "Ti", "Ti", "Ti", "Ti"], "cell": [[7.33775, 2.541871, 0.0], [1.46755, 7.625613, 0.0], [-0.807153, 4.109358, 27.962689]], "positions": [[-0.010346, 4.30597, 22.196451], [5.783522, 6.015002, 24.496431], [1.449214, 6.956425, 22.251903], [-0.044413, 5.964708, 24.470367], [2.833832, 9.423218, 22.183538], [1.350791, 8.552029, 24.510405], [2.837678, 4.330001, 22.28141], [2.84616, 11.052071, 24.53722], [4.35228, 6.840822, 22.153948], [2.849788, 6.002257, 24.502637], [5.795869, 9.371975, 22.293909], [4.274795, 8.515873, 24.484009], [7.166962, 12.008146, 22.231279], [5.785871, 11.085352, 24.499417], [-0.095226, 4.248535, 26.844373], [8.032467, 9.399787, 1.188677], [1.358388, 6.797145, 26.854279], [0.691911, 1.785112, 1.188019], [2.829712, 9.315047, 26.859003], [2.159677, 4.322191, 1.238855], [4.300575, 11.874024, 26.862561], [3.631182, 6.853707, 1.191368], [4.30447, 6.788668, 26.844267], [3.613104, 1.787837, 1.176275], [5.763436, 9.325103, 26.831843], [5.10147, 4.334591, 1.187749], [7.243248, 11.882966, 26.858905], [6.57765, 6.876376, 1.186063], [2.144475, 7.698284, 3.505048], [8.076146, 9.328908, 5.801947], [2.164809, 2.580169, 3.580005], [0.68261, 1.77273, 5.848035], [3.593258, 5.109612, 3.595418], [2.093129, 4.169327, 6.057402], [5.070981, 7.65474, 3.511404], [3.53818, 6.785875, 5.732381], [5.11125, 2.554487, 3.510766], [5.170527, 9.263252, 5.764099], [6.549871, 5.137597, 3.519467], [5.094531, 4.196785, 5.716778], [8.033047, 7.668906, 3.596796], [6.456443, 6.814941, 5.815676], [1.198553, 6.088187, 19.722533], [6.881819, 8.492287, 17.497937], [3.945677, 5.108979, 19.808814], [2.280282, 4.859837, 17.473432], [0.910933, 9.051737, 19.773737], [6.485213, 11.462732, 17.507446], [3.499875, 7.993872, 19.745421], [1.828007, 7.756837, 17.474446], [6.169784, 6.873126, 19.702972], [4.54933, 6.700411, 17.443547], [3.068084, 10.90914, 19.810469], [-0.031002, 3.058624, 17.483036], [5.821792, 9.852799, 19.69644], [4.128139, 9.600319, 17.492339], [1.239105, 6.244505, 15.131266], [6.897452, 8.606416, 12.848498], [3.947914, 5.170258, 15.130509], [2.290241, 4.976382, 12.760407], [8.147098, 11.708108, 15.126043], [6.486543, 11.521155, 12.834244], [3.535739, 8.089073, 15.128221], [1.860064, 7.867345, 12.835404], [6.258096, 6.974768, 15.130904], [4.589179, 6.790732, 12.827212], [1.651415, 3.358, 15.117847], [0.006029, 3.151123, 12.821664], [5.847234, 9.89548, 15.149502], [4.172825, 9.70735, 12.822143], [1.221486, 6.3402, 10.504394], [6.885847, 8.58253, 8.210457], [3.985868, 5.258419, 10.473672], [2.415907, 5.318978, 8.293781], [8.189548, 11.784583, 10.477987], [5.024171, 3.920923, 8.310632], [3.544266, 8.191209, 10.498842], [1.898543, 7.911285, 8.233081], [6.26238, 7.050218, 10.525017], [4.658967, 6.935506, 8.219148], [1.717805, 3.510194, 10.412832], [7.39712, 5.780979, 8.244139], [5.873716, 9.945175, 10.492926], [4.158528, 9.794265, 8.201284]]}, "relaxed_by_dft_angstrom": {"symbols": ["Ti", "Ti", "Ti", "Ti", "Ti", "Ti", "Ti", "Ti", "Ti", "Ti", "Ti", "Ti", "Ti", "Ti", "Ti", "Ti", "Ti", "Ti", "Ti", "Ti", "Ti", "Ti", "Ti", "Ti", "Ti", "Ti", "Ti", "Ti", "Ti", "Ti", "Ti", "Ti", "Ti", "Ti", "Ti", "Ti", "Ti", "Ti", "Ti", "Ti", "Ti", "Ti", "Ti", "Ti", "Ti", "Ti", "Ti", "Ti", "Ti", "Ti", "Ti", "Ti", "Ti", "Ti", "Ti", "Ti", "Ti", "Ti", "Ti", "Ti", "Ti", "Ti", "Ti", "Ti", "Ti", "Ti", "Ti", "Ti", "Ti", "Ti", "Ti", "Ti", "Ti", "Cu", "Ti", "Ti", "Ti", "Ti", "Ti", "Ti", "Ti", "Ti", "Ti", "Ti"], "cell": [[7.33775, 2.541871, 0.0], [1.46755, 7.625613, 0.0], [-0.807153, 4.109358, 27.962689]], "positions": [[-0.046763, 4.26739, 22.218656], [5.761943, 5.983325, 24.493238], [1.408488, 6.886872, 22.271294], [-0.077325, 5.945781, 24.47045], [2.803826, 9.373725, 22.172793], [1.353325, 8.529949, 24.506266], [2.825105, 4.293054, 22.27135], [2.831283, 11.031561, 24.53094], [4.335685, 6.807054, 22.163456], [2.855345, 5.984407, 24.500321], [5.762338, 9.347994, 22.282486], [4.27928, 8.500142, 24.483162], [7.15345, 11.943243, 22.237294], [5.774495, 11.049417, 24.507412], [-0.098547, 4.237302, 26.846346], [8.04004, 9.404478, 1.185343], [1.356348, 6.786742, 26.848074], [0.704251, 1.793557, 1.195018], [2.83606, 9.311617, 26.857035], [2.168537, 4.324801, 1.210677], [4.297841, 11.866446, 26.851443], [3.627087, 6.856514, 1.188169], [4.298708, 6.785813, 26.847548], [3.617569, 1.787967, 1.179547], [5.759759, 9.314101, 26.850111], [5.100498, 4.33232, 1.194265], [7.239449, 11.873942, 26.857249], [6.577964, 6.881416, 1.186065], [2.141947, 7.70428, 3.508609], [8.046615, 9.306344, 5.801028], [2.177917, 2.613323, 3.561713], [0.719024, 1.745409, 5.860807], [3.575149, 5.113802, 3.607633], [2.10365, 4.193743, 6.007183], [5.073576, 7.674368, 3.512063], [3.549767, 6.807228, 5.770495], [5.11158, 2.528463, 3.511458], [5.158528, 9.305364, 5.812181], [6.573768, 5.13867, 3.520371], [5.122681, 4.212298, 5.706966], [8.067682, 7.651402, 3.579875], [6.483884, 6.804784, 5.786723], [1.230699, 6.16551, 19.723558], [6.885107, 8.512614, 17.506182], [3.980158, 5.13385, 19.821405], [2.294644, 4.880207, 17.491755], [0.906249, 9.096419, 19.766194], [6.490042, 11.46348, 17.501227], [3.524852, 8.042604, 19.727302], [1.850224, 7.788118, 17.476041], [6.208641, 6.915452, 19.721083], [4.569199, 6.709406, 17.44673], [3.090921, 10.947012, 19.810197], [-0.011499, 3.076414, 17.487241], [5.834996, 9.88725, 19.697472], [4.14815, 9.629684, 17.484566], [1.242834, 6.244026, 15.143425], [6.897284, 8.589055, 12.848028], [3.946962, 5.168014, 15.13548], [2.278101, 4.965715, 12.767549], [8.15012, 11.708654, 15.140014], [6.494872, 11.515079, 12.832003], [3.540689, 8.091942, 15.119213], [1.854722, 7.854873, 12.839018], [6.260454, 6.973904, 15.13444], [4.582617, 6.777938, 12.828327], [1.656442, 3.363439, 15.126884], [0.010567, 3.136541, 12.825116], [5.852113, 9.899316, 15.138601], [4.172294, 9.712529, 12.82112], [1.234479, 6.335274, 10.519765], [6.857002, 8.602296, 8.209223], [3.950994, 5.239975, 10.492614], [2.403579, 5.311452, 8.252964], [8.208808, 11.795395, 10.481954], [5.024863, 3.895436, 8.28259], [3.549211, 8.188245, 10.501757], [1.903898, 7.960819, 8.198073], [6.259451, 7.027153, 10.543822], [4.634767, 6.938103, 8.219688], [1.679649, 3.530077, 10.417975], [7.360566, 5.810955, 8.189029], [5.877342, 9.938137, 10.508458], [4.124023, 9.82183, 8.223812]]}}], "run_times": ["r²SCAN lattice constants in the DFT code (2 atoms): 86 s on 16 vCPUs (Intel Xeon).", "r²SCAN equation of state in the DFT code (2 atoms): 23 s on 16 vCPUs (Intel Xeon).", "vibrations with the learned potential PET-MAD (96 atoms): 45 s on 16 vCPUs (AMD EPYC).", "search for sites, and vibrations, with the learned potential PET-MAD, 4 runs (84 to 112 atoms): 97 to 381 s each on 16 vCPUs (AMD EPYC).", "r²SCAN relaxation, 15 runs (84 to 113 atoms): 31 to 1,691 s each on 16 vCPUs (AMD EPYC, Intel Xeon).", "search for the boundary's structure with the learned potential PET-MAD, 3 runs (84 to 112 atoms): 113 to 236 s each on 16 vCPUs (AMD EPYC, Intel Xeon)."]}